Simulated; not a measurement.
{"material": "Ga in Mo at 700 K", "family": "solutes at the grain boundaries of liners, plugs and other chip metals", "design": {"metal": "Mo", "solute": "Ga", "kelvin": 700}, "subject": "A solute's segregation to high-angle grain boundaries of a metal", "method": "The DFT code: r²SCAN with PAW at 420 eV and Gaussian smearing of 0.2 eV, extrapolated to none, with spin where the host is Co, and a starting spin on solutes that may keep one. One solute lies in a crystal of 96 to 128 atoms, or at one of three high-angle boundaries in a periodic bicrystal of 80 to 112. The learned potential PET-OMat (or PET-MAD, for Ti, and for O and F in Co, Mo and W) picks up to four sites at each, and DFT relaxes them. The boundaries' widths, the harmonic vibrations and the thermal expansion come from such a potential. White and Coghlan's isotherm combines the sites. Each energy is corrected, from DFT's stress, for the strain that the cell would release if the grain could swell or the boundary widen. The boundary's stiffness is the potential's.", "check_against_measurements": {"summary": "No usable free energy of one solute was found measured in any of these metals, so the checks are on others. On fourteen pairs in Cu, Ni, Al, Pt and Nb, the change between two solutes was 0.28 eV off, against 0.46 for predicting no change, and on ten in Fe it was 0.55 against 0.35, mostly since P and S were 1.1 and 0.7 eV too strong, with nearly every large change in the right direction. The measured values were about 0.6 of ours, so the error grows with the strength. Four pairs in hcp metals were checked, which is too few for a verdict. Ca and Y in Mg (−0.37 and −0.25 eV) were near the −0.32 and −0.27 that we derived from single boundaries' profiles (Mouhib 2024, whose own value from the peak is about −0.16, and Robson 2016). Co and Cr in Zr were too strong by 1.2 and 0.5 eV, against tracer diffusion's −0.07 and 0 (Corvalán Moya 2007), and the cause is unchecked. In an as-grown Ru film, which needn't be at equilibrium, one impurity that segregates in our calculation wasn't enriched at the boundaries (Wang and co-workers). Nothing checks the deepest site or the added volume, and the clean boundaries' energies, which the reports print, failed a check against hot metals, by threefold in W and Mo.", "properties": {"free energy of segregation to the boundaries": {"bar": "unchecked", "least_change_taken_as_resolved": "0.7 eV"}}, "failed": {"a clean boundary's energy": "an error in a change of 0.60 in the logarithm, against a bar of 0.30 and 0.50 for predicting no change"}}, "limits": "Three ordered boundaries stand for a polycrystal's. The sites fill independently, so solutes neither attract nor repel one another, beyond their own images 5 to 10 Å away. Whether the solute would dissolve or precipitate isn't tested. A site is set aside if the boundary rebuilds around it and stays so without the solute. In the small cell one grain can slide about 1 Å towards a solute. Such sites are kept, and their number is rough. A solute with no preference comes out near −0.05 eV, since the sites that are counted can make several monolayers. The boundaries in Ti, hcp Co and Au include twins or other boundaries of low energy, since some that are more general rebuild in the potential. r²SCAN in the DFT code gives hcp Co a fault of −75 mJ/m², against a measured 27 (Korner 1983), and magnetises Pd, which is held nonmagnetic here. The causes are unchecked. A solute with spin starts from one state in each cell, and no lower one is sought. In test cells of non-magnetic metals, of which only Cu's had a grain boundary, other starts lowered none by more than 0.13 eV, except Co in Au (0.7 eV). At the twist boundaries of Ti and hcp Co, the k-mesh lacks some of the cell's symmetry along its long axis, which the DFT code may warn of. The effect wasn't measured.", "values": [{"property": "volume that one dissolved atom adds", "value": -1.346, "unit": "Å³"}, {"property": "free energy of segregation to the boundaries", "value": -0.589, "unit": "eV"}, {"property": "segregation energy at the deepest site that was calculated", "value": -0.856, "unit": "eV"}], "free_energy_of_segregation_eV_by_kelvin": {"400": -0.6, "500": -0.597, "600": -0.593, "700": -0.589, "800": -0.586, "900": -0.584}, "report": "Mo is bcc here, with a = 3.151 Å and a bulk modulus of 271 GPa.\nIn the grain, Ga (in place of one Mo, 14 neighbours at 2.76–3.11 Å and the next at 4.46) changes the volume by -1.35 Å³, or -9% of one Mo atom's. The learned potential PET-OMat relaxed that cell, and r²SCAN relaxed it further.\nThe energy to move one Ga from the grain to each site, without vibrations, so that a negative one attracts it. The learned potential PET-OMat picked and first relaxed these sites, and r²SCAN in the DFT code relaxed them further wherever its forces asked for that. A site's number names a place in that clean boundary, and is the same for every solute in this metal. Its count can take in other sites that are nearly alike.\n  Σ3(111) tilt, clean 2.05 J/m² at 0 K:\n    -0.62 eV, counted as 11.6 sites/nm² (in place of one Mo, 0.1 Å from site 1, with like sites only 2.45 Å apart, 11 neighbours at 2.48–3.01 Å and the next at 4.04)\n    -0.45 eV, counted as 5.8 sites/nm² (in place of one Mo, 0.0 Å from site 3, 14 neighbours at 2.79–3.34 Å and the next at 4.44)\n    -0.17 eV, counted as 11.6 sites/nm² (in place of one Mo, 0.0 Å from site 2, 13 neighbours at 2.70–3.28 Å and the next at 3.87)\n  Σ5(310) tilt, clean 1.83 J/m² at 0 K:\n    -0.39 eV, counted as 12.7 sites/nm² (in place of one Mo, 0.1 Å from site 2, with like sites only 2.54 Å apart, 13 neighbours at 2.57–3.48 Å and the next at 4.08)\n    -0.22 eV, counted as 6.4 sites/nm² (in place of one Mo, 0.1 Å from site 1, 14 neighbours at 2.62–3.34 Å and the next at 4.11)\n    -0.10 eV, counted as 12.7 sites/nm² (in place of one Mo, 0.1 Å from site 3, 13 neighbours at 2.69–3.16 Å and the next at 4.05)\n  Σ5(210) tilt, clean 2.24 J/m² at 0 K:\n    -0.86 eV, counted as 4.5 sites/nm² (in place of one Mo, 0.2 Å from site 1, 12 neighbours at 2.55–3.21 Å and the next at 4.19)\n    -0.65 eV, counted as 4.5 sites/nm² (interstitial, 10 neighbours at 2.46–2.92 Å and the next at 3.97)\n    -0.60 eV, counted as 9.0 sites/nm² (in place of one Mo, 0.2 Å from site 3, 12 neighbours at 2.57–3.33 Å and the next at 3.85)\n    -0.49 eV, counted as 4.5 sites/nm² (in place of one Mo, 0.1 Å from site 7, 14 neighbours at 2.69–3.32 Å and the next at 4.16)\n    Sites set aside, since the metal stayed rebuilt in the potential once the solute was gone: 1.\nTo the three boundaries together, at 700 K and a quarter of a monolayer, the free energy of segregation is -0.59 eV. It would be -0.63 without the vibrations and thermal expansion, which are the learned potential's, on the structures that it relaxed.", "cells": [{"cell": "clean grain", "k_mesh": [6, 6, 6], "energy_eV": -635852.1504372944, "stress_GPa": [[0.0661, 0.0, -0.0], [0.0, 0.0661, 0.0], [-0.0, 0.0, 0.0661]], "total_site_moment_bohr_magnetons": 0.0, "start_made_by": "the ideal lattice", "start_angstrom": {"symbols": ["Mo", "Mo", "Mo", "Mo", "Mo", "Mo", "Mo", "Mo", "Mo", "Mo", "Mo", "Mo", "Mo", "Mo", "Mo", "Mo", "Mo", "Mo", "Mo", "Mo", "Mo", "Mo", "Mo", "Mo", "Mo", "Mo", "Mo", "Mo", "Mo", "Mo", "Mo", "Mo", "Mo", "Mo", "Mo", "Mo", "Mo", "Mo", "Mo", "Mo", "Mo", "Mo", "Mo", "Mo", "Mo", "Mo", "Mo", "Mo", "Mo", "Mo", "Mo", "Mo", "Mo", "Mo", "Mo", "Mo", "Mo", "Mo", "Mo", "Mo", "Mo", "Mo", "Mo", "Mo", "Mo", "Mo", "Mo", "Mo", "Mo", "Mo", "Mo", "Mo", "Mo", "Mo", "Mo", "Mo", "Mo", "Mo", "Mo", "Mo", "Mo", "Mo", "Mo", "Mo", "Mo", "Mo", "Mo", "Mo", "Mo", "Mo", "Mo", "Mo", "Mo", "Mo", "Mo", "Mo", "Mo", "Mo", "Mo", "Mo", "Mo", "Mo", "Mo", "Mo", "Mo", "Mo", "Mo", "Mo", "Mo", "Mo", "Mo", "Mo", "Mo", "Mo", "Mo", "Mo", "Mo", "Mo", "Mo", "Mo", "Mo", "Mo", "Mo", "Mo", "Mo", "Mo", "Mo", "Mo"], "cell": [[12.6044, 0.0, 0.0], [0.0, 12.6044, 0.0], [0.0, 0.0, 12.6044]], "positions": [[0.0, 0.0, 0.0], [1.57555, 1.57555, 1.57555], [0.0, 0.0, 3.1511], [1.57555, 1.57555, 4.72665], [0.0, 0.0, 6.3022], [1.57555, 1.57555, 7.87775], [0.0, 0.0, 9.4533], [1.57555, 1.57555, 11.02885], [0.0, 3.1511, 0.0], [1.57555, 4.72665, 1.57555], [0.0, 3.1511, 3.1511], [1.57555, 4.72665, 4.72665], [0.0, 3.1511, 6.3022], [1.57555, 4.72665, 7.87775], [0.0, 3.1511, 9.4533], [1.57555, 4.72665, 11.02885], [0.0, 6.3022, 0.0], [1.57555, 7.87775, 1.57555], [0.0, 6.3022, 3.1511], [1.57555, 7.87775, 4.72665], [0.0, 6.3022, 6.3022], [1.57555, 7.87775, 7.87775], [0.0, 6.3022, 9.4533], [1.57555, 7.87775, 11.02885], [0.0, 9.4533, 0.0], [1.57555, 11.02885, 1.57555], [0.0, 9.4533, 3.1511], [1.57555, 11.02885, 4.72665], [0.0, 9.4533, 6.3022], [1.57555, 11.02885, 7.87775], [0.0, 9.4533, 9.4533], [1.57555, 11.02885, 11.02885], [3.1511, 0.0, 0.0], [4.72665, 1.57555, 1.57555], [3.1511, 0.0, 3.1511], [4.72665, 1.57555, 4.72665], [3.1511, 0.0, 6.3022], [4.72665, 1.57555, 7.87775], [3.1511, 0.0, 9.4533], [4.72665, 1.57555, 11.02885], [3.1511, 3.1511, 0.0], [4.72665, 4.72665, 1.57555], [3.1511, 3.1511, 3.1511], [4.72665, 4.72665, 4.72665], [3.1511, 3.1511, 6.3022], [4.72665, 4.72665, 7.87775], [3.1511, 3.1511, 9.4533], [4.72665, 4.72665, 11.02885], [3.1511, 6.3022, 0.0], [4.72665, 7.87775, 1.57555], [3.1511, 6.3022, 3.1511], [4.72665, 7.87775, 4.72665], [3.1511, 6.3022, 6.3022], [4.72665, 7.87775, 7.87775], [3.1511, 6.3022, 9.4533], [4.72665, 7.87775, 11.02885], [3.1511, 9.4533, 0.0], [4.72665, 11.02885, 1.57555], [3.1511, 9.4533, 3.1511], [4.72665, 11.02885, 4.72665], [3.1511, 9.4533, 6.3022], [4.72665, 11.02885, 7.87775], [3.1511, 9.4533, 9.4533], [4.72665, 11.02885, 11.02885], [6.3022, 0.0, 0.0], [7.87775, 1.57555, 1.57555], [6.3022, 0.0, 3.1511], [7.87775, 1.57555, 4.72665], [6.3022, 0.0, 6.3022], [7.87775, 1.57555, 7.87775], [6.3022, 0.0, 9.4533], [7.87775, 1.57555, 11.02885], [6.3022, 3.1511, 0.0], [7.87775, 4.72665, 1.57555], [6.3022, 3.1511, 3.1511], [7.87775, 4.72665, 4.72665], [6.3022, 3.1511, 6.3022], [7.87775, 4.72665, 7.87775], [6.3022, 3.1511, 9.4533], [7.87775, 4.72665, 11.02885], [6.3022, 6.3022, 0.0], [7.87775, 7.87775, 1.57555], [6.3022, 6.3022, 3.1511], [7.87775, 7.87775, 4.72665], [6.3022, 6.3022, 6.3022], [7.87775, 7.87775, 7.87775], [6.3022, 6.3022, 9.4533], [7.87775, 7.87775, 11.02885], [6.3022, 9.4533, 0.0], [7.87775, 11.02885, 1.57555], [6.3022, 9.4533, 3.1511], [7.87775, 11.02885, 4.72665], [6.3022, 9.4533, 6.3022], [7.87775, 11.02885, 7.87775], [6.3022, 9.4533, 9.4533], [7.87775, 11.02885, 11.02885], [9.4533, 0.0, 0.0], [11.02885, 1.57555, 1.57555], [9.4533, 0.0, 3.1511], [11.02885, 1.57555, 4.72665], [9.4533, 0.0, 6.3022], [11.02885, 1.57555, 7.87775], [9.4533, 0.0, 9.4533], [11.02885, 1.57555, 11.02885], [9.4533, 3.1511, 0.0], [11.02885, 4.72665, 1.57555], [9.4533, 3.1511, 3.1511], [11.02885, 4.72665, 4.72665], [9.4533, 3.1511, 6.3022], [11.02885, 4.72665, 7.87775], [9.4533, 3.1511, 9.4533], [11.02885, 4.72665, 11.02885], [9.4533, 6.3022, 0.0], [11.02885, 7.87775, 1.57555], [9.4533, 6.3022, 3.1511], [11.02885, 7.87775, 4.72665], [9.4533, 6.3022, 6.3022], [11.02885, 7.87775, 7.87775], [9.4533, 6.3022, 9.4533], [11.02885, 7.87775, 11.02885], [9.4533, 9.4533, 0.0], [11.02885, 11.02885, 1.57555], [9.4533, 9.4533, 3.1511], [11.02885, 11.02885, 4.72665], [9.4533, 9.4533, 6.3022], [11.02885, 11.02885, 7.87775], [9.4533, 9.4533, 9.4533], [11.02885, 11.02885, 11.02885]]}, "relaxed_by_dft_angstrom": {"symbols": ["Mo", "Mo", "Mo", "Mo", "Mo", "Mo", "Mo", "Mo", "Mo", "Mo", "Mo", "Mo", "Mo", "Mo", "Mo", "Mo", "Mo", "Mo", "Mo", "Mo", "Mo", "Mo", "Mo", "Mo", "Mo", "Mo", "Mo", "Mo", "Mo", "Mo", "Mo", "Mo", "Mo", "Mo", "Mo", "Mo", "Mo", "Mo", "Mo", "Mo", "Mo", "Mo", "Mo", "Mo", "Mo", "Mo", "Mo", "Mo", "Mo", "Mo", "Mo", "Mo", "Mo", "Mo", "Mo", "Mo", "Mo", "Mo", "Mo", "Mo", "Mo", "Mo", "Mo", "Mo", "Mo", "Mo", "Mo", "Mo", "Mo", "Mo", "Mo", "Mo", "Mo", "Mo", "Mo", "Mo", "Mo", "Mo", "Mo", "Mo", "Mo", "Mo", "Mo", "Mo", "Mo", "Mo", "Mo", "Mo", "Mo", "Mo", "Mo", "Mo", "Mo", "Mo", "Mo", "Mo", "Mo", "Mo", "Mo", "Mo", "Mo", "Mo", "Mo", "Mo", "Mo", "Mo", "Mo", "Mo", "Mo", "Mo", "Mo", "Mo", "Mo", "Mo", "Mo", "Mo", "Mo", "Mo", "Mo", "Mo", "Mo", "Mo", "Mo", "Mo", "Mo", "Mo", "Mo", "Mo"], "cell": [[12.6044, 0.0, 0.0], [0.0, 12.6044, 0.0], [0.0, 0.0, 12.6044]], "positions": [[0.0, 0.0, 0.0], [1.57555, 1.57555, 1.57555], [0.0, 0.0, 3.1511], [1.57555, 1.57555, 4.72665], [0.0, 0.0, 6.3022], [1.57555, 1.57555, 7.87775], [0.0, 0.0, 9.4533], [1.57555, 1.57555, 11.02885], [0.0, 3.1511, 0.0], [1.57555, 4.72665, 1.57555], [0.0, 3.1511, 3.1511], [1.57555, 4.72665, 4.72665], [0.0, 3.1511, 6.3022], [1.57555, 4.72665, 7.87775], [0.0, 3.1511, 9.4533], [1.57555, 4.72665, 11.02885], [0.0, 6.3022, 0.0], [1.57555, 7.87775, 1.57555], [0.0, 6.3022, 3.1511], [1.57555, 7.87775, 4.72665], [0.0, 6.3022, 6.3022], [1.57555, 7.87775, 7.87775], [0.0, 6.3022, 9.4533], [1.57555, 7.87775, 11.02885], [0.0, 9.4533, 0.0], [1.57555, 11.02885, 1.57555], [0.0, 9.4533, 3.1511], [1.57555, 11.02885, 4.72665], [0.0, 9.4533, 6.3022], [1.57555, 11.02885, 7.87775], [0.0, 9.4533, 9.4533], [1.57555, 11.02885, 11.02885], [3.1511, 0.0, 0.0], [4.72665, 1.57555, 1.57555], [3.1511, 0.0, 3.1511], [4.72665, 1.57555, 4.72665], [3.1511, 0.0, 6.3022], [4.72665, 1.57555, 7.87775], [3.1511, 0.0, 9.4533], [4.72665, 1.57555, 11.02885], [3.1511, 3.1511, 0.0], [4.72665, 4.72665, 1.57555], [3.1511, 3.1511, 3.1511], [4.72665, 4.72665, 4.72665], [3.1511, 3.1511, 6.3022], [4.72665, 4.72665, 7.87775], [3.1511, 3.1511, 9.4533], [4.72665, 4.72665, 11.02885], [3.1511, 6.3022, 0.0], [4.72665, 7.87775, 1.57555], [3.1511, 6.3022, 3.1511], [4.72665, 7.87775, 4.72665], [3.1511, 6.3022, 6.3022], [4.72665, 7.87775, 7.87775], [3.1511, 6.3022, 9.4533], [4.72665, 7.87775, 11.02885], [3.1511, 9.4533, 0.0], [4.72665, 11.02885, 1.57555], [3.1511, 9.4533, 3.1511], [4.72665, 11.02885, 4.72665], [3.1511, 9.4533, 6.3022], [4.72665, 11.02885, 7.87775], [3.1511, 9.4533, 9.4533], [4.72665, 11.02885, 11.02885], [6.3022, 0.0, 0.0], [7.87775, 1.57555, 1.57555], [6.3022, 0.0, 3.1511], [7.87775, 1.57555, 4.72665], [6.3022, 0.0, 6.3022], [7.87775, 1.57555, 7.87775], [6.3022, 0.0, 9.4533], [7.87775, 1.57555, 11.02885], [6.3022, 3.1511, 0.0], [7.87775, 4.72665, 1.57555], [6.3022, 3.1511, 3.1511], [7.87775, 4.72665, 4.72665], [6.3022, 3.1511, 6.3022], [7.87775, 4.72665, 7.87775], [6.3022, 3.1511, 9.4533], [7.87775, 4.72665, 11.02885], [6.3022, 6.3022, 0.0], [7.87775, 7.87775, 1.57555], [6.3022, 6.3022, 3.1511], [7.87775, 7.87775, 4.72665], [6.3022, 6.3022, 6.3022], [7.87775, 7.87775, 7.87775], [6.3022, 6.3022, 9.4533], [7.87775, 7.87775, 11.02885], [6.3022, 9.4533, 0.0], [7.87775, 11.02885, 1.57555], [6.3022, 9.4533, 3.1511], [7.87775, 11.02885, 4.72665], [6.3022, 9.4533, 6.3022], [7.87775, 11.02885, 7.87775], [6.3022, 9.4533, 9.4533], [7.87775, 11.02885, 11.02885], [9.4533, 0.0, 0.0], [11.02885, 1.57555, 1.57555], [9.4533, 0.0, 3.1511], [11.02885, 1.57555, 4.72665], [9.4533, 0.0, 6.3022], [11.02885, 1.57555, 7.87775], [9.4533, 0.0, 9.4533], [11.02885, 1.57555, 11.02885], [9.4533, 3.1511, 0.0], [11.02885, 4.72665, 1.57555], [9.4533, 3.1511, 3.1511], [11.02885, 4.72665, 4.72665], [9.4533, 3.1511, 6.3022], [11.02885, 4.72665, 7.87775], [9.4533, 3.1511, 9.4533], [11.02885, 4.72665, 11.02885], [9.4533, 6.3022, 0.0], [11.02885, 7.87775, 1.57555], [9.4533, 6.3022, 3.1511], [11.02885, 7.87775, 4.72665], [9.4533, 6.3022, 6.3022], [11.02885, 7.87775, 7.87775], [9.4533, 6.3022, 9.4533], [11.02885, 7.87775, 11.02885], [9.4533, 9.4533, 0.0], [11.02885, 11.02885, 1.57555], [9.4533, 9.4533, 3.1511], [11.02885, 11.02885, 4.72665], [9.4533, 9.4533, 6.3022], [11.02885, 11.02885, 7.87775], [9.4533, 9.4533, 9.4533], [11.02885, 11.02885, 11.02885]]}}, {"cell": "grain with one Ga", "site": "in place of one Mo, 14 neighbours at 2.76–3.11 Å and the next at 4.46", "energy_from_the_grain_eV": 0.0, "k_mesh": [6, 6, 6], "energy_eV": -634674.9739132005, "stress_GPa": [[0.2481, -0.0, -0.0], [-0.0, 0.2481, -0.0], [-0.0, -0.0, 0.2481]], "total_site_moment_bohr_magnetons": 0.0, "start_made_by": "relaxation in the learned potential PET-OMat", "start_angstrom": {"symbols": ["Ga", "Mo", "Mo", "Mo", "Mo", "Mo", "Mo", "Mo", "Mo", "Mo", "Mo", "Mo", "Mo", "Mo", "Mo", "Mo", "Mo", "Mo", "Mo", "Mo", "Mo", "Mo", "Mo", "Mo", "Mo", "Mo", "Mo", "Mo", "Mo", "Mo", "Mo", "Mo", "Mo", "Mo", "Mo", "Mo", "Mo", "Mo", "Mo", "Mo", "Mo", "Mo", "Mo", "Mo", "Mo", "Mo", "Mo", "Mo", "Mo", "Mo", "Mo", "Mo", "Mo", "Mo", "Mo", "Mo", "Mo", "Mo", "Mo", "Mo", "Mo", "Mo", "Mo", "Mo", "Mo", "Mo", "Mo", "Mo", "Mo", "Mo", "Mo", "Mo", "Mo", "Mo", "Mo", "Mo", "Mo", "Mo", "Mo", "Mo", "Mo", "Mo", "Mo", "Mo", "Mo", "Mo", "Mo", "Mo", "Mo", "Mo", "Mo", "Mo", "Mo", "Mo", "Mo", "Mo", "Mo", "Mo", "Mo", "Mo", "Mo", "Mo", "Mo", "Mo", "Mo", "Mo", "Mo", "Mo", "Mo", "Mo", "Mo", "Mo", "Mo", "Mo", "Mo", "Mo", "Mo", "Mo", "Mo", "Mo", "Mo", "Mo", "Mo", "Mo", "Mo", "Mo", "Mo", "Mo"], "cell": [[12.6044, 0.0, 0.0], [0.0, 12.6044, 0.0], [0.0, 0.0, 12.6044]], "positions": [[0.000457, 0.001355, 0.004553], [1.593176, 1.594074, 1.597271], [0.000457, 0.001355, 3.12004], [1.575449, 1.576347, 4.734347], [0.000457, 0.001355, 6.306753], [1.575449, 1.576347, 7.879159], [0.000457, 0.001355, 9.493466], [1.593176, 1.594074, 11.016234], [0.000457, 3.116843, 0.004553], [1.575449, 4.731149, 1.579544], [0.000457, 3.152016, 3.155213], [1.575281, 4.727374, 4.730572], [0.000457, 3.150754, 6.306753], [1.575281, 4.727374, 7.882934], [0.000457, 3.152016, 9.458292], [1.575449, 4.731149, 11.033961], [0.000457, 6.303555, 0.004553], [1.575449, 7.875962, 1.579544], [0.000457, 6.303555, 3.153952], [1.575281, 7.879736, 4.730572], [0.000457, 6.303555, 6.306753], [1.575281, 7.879736, 7.882934], [0.000457, 6.303555, 9.459554], [1.575449, 7.875962, 11.033961], [0.000457, 9.490268, 0.004553], [1.593176, 11.013037, 1.597271], [0.000457, 9.455095, 3.155213], [1.575449, 11.030764, 4.734347], [0.000457, 9.456357, 6.306753], [1.575449, 11.030764, 7.879159], [0.000457, 9.455095, 9.458292], [1.593176, 11.013037, 11.016234], [3.115944, 0.001355, 0.004553], [4.730251, 1.576347, 1.579544], [3.151118, 0.001355, 3.155213], [4.726476, 1.576179, 4.730572], [3.149856, 0.001355, 6.306753], [4.726476, 1.576179, 7.882934], [3.151118, 0.001355, 9.458292], [4.730251, 1.576347, 11.033961], [3.151118, 3.152016, 0.004553], [4.726476, 4.727374, 1.579376], [3.150632, 3.15153, 3.154728], [4.728415, 4.729313, 4.732511], [3.150111, 3.151009, 6.306753], [4.728415, 4.729313, 7.880995], [3.150632, 3.15153, 9.458778], [4.726476, 4.727374, 11.034129], [3.149856, 6.303555, 0.004553], [4.726476, 7.879736, 1.579376], [3.150111, 6.303555, 3.154206], [4.728415, 7.877797, 4.732511], [3.15325, 6.303555, 6.306753], [4.728415, 7.877797, 7.880995], [3.150111, 6.303555, 9.459299], [4.726476, 7.879736, 11.034129], [3.151118, 9.455095, 0.004553], [4.730251, 11.030764, 1.579544], [3.150632, 9.45558, 3.154728], [4.726476, 11.030932, 4.730572], [3.150111, 9.456102, 6.306753], [4.726476, 11.030932, 7.882934], [3.150632, 9.45558, 9.458778], [4.730251, 11.030764, 11.033961], [6.302657, 0.001355, 0.004553], [7.875063, 1.576347, 1.579544], [6.302657, 0.001355, 3.153952], [7.878838, 1.576179, 4.730572], [6.302657, 0.001355, 6.306753], [7.878838, 1.576179, 7.882934], [6.302657, 0.001355, 9.459554], [7.875063, 1.576347, 11.033961], [6.302657, 3.150754, 0.004553], [7.878838, 4.727374, 1.579376], [6.302657, 3.151009, 3.154206], [7.876899, 4.729313, 4.732511], [6.302657, 3.154148, 6.306753], [7.876899, 4.729313, 7.880995], [6.302657, 3.151009, 9.459299], [7.878838, 4.727374, 11.034129], [6.302657, 6.303555, 0.004553], [7.878838, 7.879736, 1.579376], [6.302657, 6.303555, 3.157345], [7.876899, 7.877797, 4.732511], [6.302657, 6.303555, 6.306753], [7.876899, 7.877797, 7.880995], [6.302657, 6.303555, 9.45616], [7.878838, 7.879736, 11.034129], [6.302657, 9.456357, 0.004553], [7.875063, 11.030764, 1.579544], [6.302657, 9.456102, 3.154206], [7.878838, 11.030932, 4.730572], [6.302657, 9.452963, 6.306753], [7.878838, 11.030932, 7.882934], [6.302657, 9.456102, 9.459299], [7.875063, 11.030764, 11.033961], [9.48937, 0.001355, 0.004553], [11.012139, 1.594074, 1.597271], [9.454197, 0.001355, 3.155213], [11.029866, 1.576347, 4.734347], [9.455458, 0.001355, 6.306753], [11.029866, 1.576347, 7.879159], [9.454197, 0.001355, 9.458292], [11.012139, 1.594074, 11.016234], [9.454197, 3.152016, 0.004553], [11.029866, 4.731149, 1.579544], [9.454682, 3.15153, 3.154728], [11.030034, 4.727374, 4.730572], [9.455204, 3.151009, 6.306753], [11.030034, 4.727374, 7.882934], [9.454682, 3.15153, 9.458778], [11.029866, 4.731149, 11.033961], [9.455458, 6.303555, 0.004553], [11.029866, 7.875962, 1.579544], [9.455204, 6.303555, 3.154206], [11.030034, 7.879736, 4.730572], [9.452065, 6.303555, 6.306753], [11.030034, 7.879736, 7.882934], [9.455204, 6.303555, 9.459299], [11.029866, 7.875962, 11.033961], [9.454197, 9.455095, 0.004553], [11.012139, 11.013037, 1.597271], [9.454682, 9.45558, 3.154728], [11.029866, 11.030764, 4.734347], [9.455204, 9.456102, 6.306753], [11.029866, 11.030764, 7.879159], [9.454682, 9.45558, 9.458778], [11.012139, 11.013037, 11.016234]]}, "relaxed_by_dft_angstrom": {"symbols": ["Ga", "Mo", "Mo", "Mo", "Mo", "Mo", "Mo", "Mo", "Mo", "Mo", "Mo", "Mo", "Mo", "Mo", "Mo", "Mo", "Mo", "Mo", "Mo", "Mo", "Mo", "Mo", "Mo", "Mo", "Mo", "Mo", "Mo", "Mo", "Mo", "Mo", "Mo", "Mo", "Mo", "Mo", "Mo", "Mo", "Mo", "Mo", "Mo", "Mo", "Mo", "Mo", "Mo", "Mo", "Mo", "Mo", "Mo", "Mo", "Mo", "Mo", "Mo", "Mo", "Mo", "Mo", "Mo", "Mo", "Mo", "Mo", "Mo", "Mo", "Mo", "Mo", "Mo", "Mo", "Mo", "Mo", "Mo", "Mo", "Mo", "Mo", "Mo", "Mo", "Mo", "Mo", "Mo", "Mo", "Mo", "Mo", "Mo", "Mo", "Mo", "Mo", "Mo", "Mo", "Mo", "Mo", "Mo", "Mo", "Mo", "Mo", "Mo", "Mo", "Mo", "Mo", "Mo", "Mo", "Mo", "Mo", "Mo", "Mo", "Mo", "Mo", "Mo", "Mo", "Mo", "Mo", "Mo", "Mo", "Mo", "Mo", "Mo", "Mo", "Mo", "Mo", "Mo", "Mo", "Mo", "Mo", "Mo", "Mo", "Mo", "Mo", "Mo", "Mo", "Mo", "Mo", "Mo", "Mo"], "cell": [[12.6044, 0.0, 0.0], [0.0, 12.6044, 0.0], [0.0, 0.0, 12.6044]], "positions": [[0.000457, 0.001355, 0.004553], [1.594906, 1.595804, 1.599001], [0.000457, 0.001355, 3.116516], [1.574305, 1.575203, 4.734191], [0.000457, 0.001355, 6.306753], [1.574305, 1.575203, 7.879314], [0.000457, 0.001355, 9.49699], [1.594906, 1.595804, 11.014504], [0.000457, 3.113319, 0.004553], [1.574305, 4.730994, 1.578401], [0.000457, 3.157221, 3.160419], [1.576025, 4.725705, 4.728903], [0.000457, 3.150534, 6.306753], [1.576025, 4.725705, 7.884603], [0.000457, 3.157221, 9.453087], [1.574305, 4.730994, 11.035105], [0.000457, 6.303555, 0.004553], [1.574305, 7.876117, 1.578401], [0.000457, 6.303555, 3.153731], [1.576025, 7.881405, 4.728903], [0.000457, 6.303555, 6.306753], [1.576025, 7.881405, 7.884603], [0.000457, 6.303555, 9.459774], [1.574305, 7.876117, 11.035105], [0.000457, 9.493792, 0.004553], [1.594906, 11.011307, 1.599001], [0.000457, 9.449889, 3.160419], [1.574305, 11.031907, 4.734191], [0.000457, 9.456577, 6.306753], [1.574305, 11.031907, 7.879314], [0.000457, 9.449889, 9.453087], [1.594906, 11.011307, 11.014504], [3.11242, 0.001355, 0.004553], [4.730096, 1.575203, 1.578401], [3.156323, 0.001355, 3.160419], [4.724807, 1.576923, 4.728903], [3.149636, 0.001355, 6.306753], [4.724807, 1.576923, 7.884603], [3.156323, 0.001355, 9.453087], [4.730096, 1.575203, 11.035105], [3.156323, 3.157221, 0.004553], [4.724807, 4.725705, 1.58012], [3.150038, 3.150936, 3.154134], [4.72825, 4.729148, 4.732345], [3.149497, 3.150395, 6.306753], [4.72825, 4.729148, 7.88116], [3.150038, 3.150936, 9.459372], [4.724807, 4.725705, 11.033385], [3.149636, 6.303555, 0.004553], [4.724807, 7.881405, 1.58012], [3.149497, 6.303555, 3.153593], [4.72825, 7.877963, 4.732345], [3.157305, 6.303555, 6.306753], [4.72825, 7.877963, 7.88116], [3.149497, 6.303555, 9.459913], [4.724807, 7.881405, 11.033385], [3.156323, 9.449889, 0.004553], [4.730096, 11.031907, 1.578401], [3.150038, 9.456174, 3.154134], [4.724807, 11.030188, 4.728903], [3.149497, 9.456716, 6.306753], [4.724807, 11.030188, 7.884603], [3.150038, 9.456174, 9.459372], [4.730096, 11.031907, 11.035105], [6.302657, 0.001355, 0.004553], [7.875219, 1.575203, 1.578401], [6.302657, 0.001355, 3.153731], [7.880507, 1.576923, 4.728903], [6.302657, 0.001355, 6.306753], [7.880507, 1.576923, 7.884603], [6.302657, 0.001355, 9.459774], [7.875219, 1.575203, 11.035105], [6.302657, 3.150534, 0.004553], [7.880507, 4.725705, 1.58012], [6.302657, 3.150395, 3.153593], [7.877065, 4.729148, 4.732345], [6.302657, 3.158203, 6.306753], [7.877065, 4.729148, 7.88116], [6.302657, 3.150395, 9.459913], [7.880507, 4.725705, 11.033385], [6.302657, 6.303555, 0.004553], [7.880507, 7.881405, 1.58012], [6.302657, 6.303555, 3.1614], [7.877065, 7.877963, 4.732345], [6.302657, 6.303555, 6.306753], [7.877065, 7.877963, 7.88116], [6.302657, 6.303555, 9.452105], [7.880507, 7.881405, 11.033385], [6.302657, 9.456577, 0.004553], [7.875219, 11.031907, 1.578401], [6.302657, 9.456716, 3.153593], [7.880507, 11.030188, 4.728903], [6.302657, 9.448908, 6.306753], [7.880507, 11.030188, 7.884603], [6.302657, 9.456716, 9.459913], [7.875219, 11.031907, 11.035105], [9.492894, 0.001355, 0.004553], [11.010409, 1.595804, 1.599001], [9.448991, 0.001355, 3.160419], [11.031009, 1.575203, 4.734191], [9.455679, 0.001355, 6.306753], [11.031009, 1.575203, 7.879314], [9.448991, 0.001355, 9.453087], [11.010409, 1.595804, 11.014504], [9.448991, 3.157221, 0.004553], [11.031009, 4.730994, 1.578401], [9.455276, 3.150936, 3.154134], [11.02929, 4.725705, 4.728903], [9.455817, 3.150395, 6.306753], [11.02929, 4.725705, 7.884603], [9.455276, 3.150936, 9.459372], [11.031009, 4.730994, 11.035105], [9.455679, 6.303555, 0.004553], [11.031009, 7.876117, 1.578401], [9.455817, 6.303555, 3.153593], [11.02929, 7.881405, 4.728903], [9.44801, 6.303555, 6.306753], [11.02929, 7.881405, 7.884603], [9.455817, 6.303555, 9.459913], [11.031009, 7.876117, 11.035105], [9.448991, 9.449889, 0.004553], [11.010409, 11.011307, 1.599001], [9.455276, 9.456174, 3.154134], [11.031009, 11.031907, 4.734191], [9.455817, 9.456716, 6.306753], [11.031009, 11.031907, 7.879314], [9.455276, 9.456174, 9.459372], [11.010409, 11.011307, 11.014504]]}}, {"cell": "clean Σ3(111) tilt boundary", "k_mesh": [5, 5, 2], "energy_eV": -476871.49597638065, "stress_GPa": [[2.1327, -0.0106, -0.0031], [-0.0106, 2.119, -0.0477], [-0.0031, -0.0477, 0.9486]], "total_site_moment_bohr_magnetons": 0.0, "start_made_by": "relaxation in the learned potential PET-OMat", "start_angstrom": {"symbols": ["Mo", "Mo", "Mo", "Mo", "Mo", "Mo", "Mo", "Mo", "Mo", "Mo", "Mo", "Mo", "Mo", "Mo", "Mo", "Mo", "Mo", "Mo", "Mo", "Mo", "Mo", "Mo", "Mo", "Mo", "Mo", "Mo", "Mo", "Mo", "Mo", "Mo", "Mo", "Mo", "Mo", "Mo", "Mo", "Mo", "Mo", "Mo", "Mo", "Mo", "Mo", "Mo", "Mo", "Mo", "Mo", "Mo", "Mo", "Mo", "Mo", "Mo", "Mo", "Mo", "Mo", "Mo", "Mo", "Mo", "Mo", "Mo", "Mo", "Mo", "Mo", "Mo", "Mo", "Mo", "Mo", "Mo", "Mo", "Mo", "Mo", "Mo", "Mo", "Mo", "Mo", "Mo", "Mo", "Mo", "Mo", "Mo", "Mo", "Mo", "Mo", "Mo", "Mo", "Mo", "Mo", "Mo", "Mo", "Mo", "Mo", "Mo", "Mo", "Mo", "Mo", "Mo", "Mo", "Mo"], "cell": [[8.912657, 0.0, 0.0], [4.456328, 7.718587, 0.0], [-1.931076, 0.771859, 22.430559]], "positions": [[-0.902626, 1.562331, 17.290466], [1.399694, 2.72393, 18.512611], [3.628939, 4.012371, 19.229863], [-0.82497, 1.433999, 20.139424], [1.400977, 2.724007, 21.103054], [3.631038, 4.007791, 21.969558], [1.105023, 0.664023, 0.485486], [3.335085, 1.947806, 1.35199], [5.561031, 3.237814, 2.315621], [1.107122, 0.659443, 3.225182], [3.336367, 1.947883, 3.942433], [5.638687, 3.109482, 5.164578], [1.254547, 2.976905, 16.066221], [5.712955, 8.122096, 15.34456], [3.481143, 1.694458, 14.435229], [1.254851, 2.977047, 13.47698], [5.709964, 8.125701, 12.613772], [3.482292, 1.692371, 11.679407], [1.25377, 2.979443, 10.775637], [1.254262, 0.405406, 9.841272], [3.48121, 1.694767, 8.978065], [1.254918, 2.977355, 8.019815], [1.25127, 0.409011, 7.110484], [3.481514, 1.694908, 6.388823], [1.325538, 5.421625, 17.290466], [3.627858, 6.583223, 18.512611], [5.857103, 7.871664, 19.229863], [1.403195, 5.293293, 20.139424], [3.629141, 6.5833, 21.103054], [5.859202, 7.867084, 21.969558], [3.333187, 4.523316, 0.485486], [5.563249, 5.8071, 1.35199], [7.789195, 7.097108, 2.315621], [3.335286, 4.518736, 3.225182], [5.564531, 5.807177, 3.942433], [7.866851, 6.968776, 5.164578], [3.482712, 6.836199, 16.066221], [3.484791, 4.262803, 15.34456], [5.709307, 5.553752, 14.435229], [3.483015, 6.83634, 13.47698], [3.4818, 4.266408, 12.613772], [5.710456, 5.551664, 11.679407], [3.481934, 6.838736, 10.775637], [3.482426, 4.264699, 9.841272], [5.709375, 5.55406, 8.978065], [3.483082, 6.836649, 8.019815], [3.479435, 4.268304, 7.110484], [5.709678, 5.554202, 6.388823], [3.553702, 1.562331, 17.290466], [5.856023, 2.72393, 18.512611], [8.085267, 4.012371, 19.229863], [3.631359, 1.433999, 20.139424], [5.857305, 2.724007, 21.103054], [8.087367, 4.007791, 21.969558], [5.561351, 0.664023, 0.485486], [7.791413, 1.947806, 1.35199], [10.017359, 3.237814, 2.315621], [5.56345, 0.659443, 3.225182], [7.792695, 1.947883, 3.942433], [10.095016, 3.109482, 5.164578], [5.710876, 2.976905, 16.066221], [10.169283, 8.122096, 15.34456], [7.937472, 1.694458, 14.435229], [5.711179, 2.977047, 13.47698], [10.166292, 8.125701, 12.613772], [7.93862, 1.692371, 11.679407], [5.710098, 2.979443, 10.775637], [5.71059, 0.405406, 9.841272], [7.937539, 1.694767, 8.978065], [5.711246, 2.977355, 8.019815], [5.707599, 0.409011, 7.110484], [7.937842, 1.694908, 6.388823], [5.781867, 5.421625, 17.290466], [8.084187, 6.583223, 18.512611], [10.313432, 7.871664, 19.229863], [5.859523, 5.293293, 20.139424], [8.085469, 6.5833, 21.103054], [10.315531, 7.867084, 21.969558], [7.789516, 4.523316, 0.485486], [10.019577, 5.8071, 1.35199], [12.245523, 7.097108, 2.315621], [7.791615, 4.518736, 3.225182], [10.020859, 5.807177, 3.942433], [12.32318, 6.968776, 5.164578], [7.93904, 6.836199, 16.066221], [7.941119, 4.262803, 15.34456], [10.165636, 5.553752, 14.435229], [7.939343, 6.83634, 13.47698], [7.938128, 4.266408, 12.613772], [10.166784, 5.551664, 11.679407], [7.938262, 6.838736, 10.775637], [7.938754, 4.264699, 9.841272], [10.165703, 5.55406, 8.978065], [7.93941, 6.836649, 8.019815], [7.935763, 4.268304, 7.110484], [10.166006, 5.554202, 6.388823]]}, "relaxed_by_dft_angstrom": {"symbols": ["Mo", "Mo", "Mo", "Mo", "Mo", "Mo", "Mo", "Mo", "Mo", "Mo", "Mo", "Mo", "Mo", "Mo", "Mo", "Mo", "Mo", "Mo", "Mo", "Mo", "Mo", "Mo", "Mo", "Mo", "Mo", "Mo", "Mo", "Mo", "Mo", "Mo", "Mo", "Mo", "Mo", "Mo", "Mo", "Mo", "Mo", "Mo", "Mo", "Mo", "Mo", "Mo", "Mo", "Mo", "Mo", "Mo", "Mo", "Mo", "Mo", "Mo", "Mo", "Mo", "Mo", "Mo", "Mo", "Mo", "Mo", "Mo", "Mo", "Mo", "Mo", "Mo", "Mo", "Mo", "Mo", "Mo", "Mo", "Mo", "Mo", "Mo", "Mo", "Mo", "Mo", "Mo", "Mo", "Mo", "Mo", "Mo", "Mo", "Mo", "Mo", "Mo", "Mo", "Mo", "Mo", "Mo", "Mo", "Mo", "Mo", "Mo", "Mo", "Mo", "Mo", "Mo", "Mo", "Mo"], "cell": [[8.912657, 0.0, 0.0], [4.456328, 7.718587, 0.0], [-1.931076, 0.771859, 22.430559]], "positions": [[-0.900266, 1.562659, 17.299248], [1.403379, 2.722577, 18.505559], [3.626514, 4.017454, 19.21225], [-0.82319, 1.432791, 20.157596], [1.39836, 2.728034, 21.085466], [3.630454, 4.008203, 21.99138], [1.105607, 0.66361, 0.463664], [3.337702, 1.943779, 1.369579], [5.559251, 3.239023, 2.297448], [1.109548, 0.654359, 3.242795], [3.332682, 1.949237, 3.949485], [5.636327, 3.109155, 5.155797], [1.253321, 2.978602, 16.075356], [5.714002, 8.118224, 15.353528], [3.479322, 1.69687, 14.428457], [1.25583, 2.973703, 13.498294], [5.709014, 8.126909, 12.601157], [3.481327, 1.693572, 11.690782], [1.254734, 2.978241, 10.764262], [1.255211, 0.404198, 9.853887], [3.480231, 1.69811, 8.95675], [1.256739, 2.974943, 8.026587], [1.250223, 0.412883, 7.101516], [3.48274, 1.693211, 6.379689], [1.327898, 5.421952, 17.299248], [3.631543, 6.58187, 18.505559], [5.854678, 7.876748, 19.21225], [1.404974, 5.292084, 20.157596], [3.626524, 6.587328, 21.085466], [5.858618, 7.867497, 21.99138], [3.333771, 4.522904, 0.463664], [5.565866, 5.803073, 1.369579], [7.787415, 7.098316, 2.297448], [3.337712, 4.513653, 3.242795], [5.560846, 5.80853, 3.949485], [7.864491, 6.968448, 5.155797], [3.481485, 6.837896, 16.075356], [3.485838, 4.258931, 15.353528], [5.707486, 5.556164, 14.428457], [3.483994, 6.832996, 13.498294], [3.48085, 4.267615, 12.601157], [5.709491, 5.552866, 11.690782], [3.482898, 6.837535, 10.764262], [3.483375, 4.263492, 9.853887], [5.708395, 5.557404, 8.95675], [3.484903, 6.834237, 8.026587], [3.478387, 4.272176, 7.101516], [5.710904, 5.552505, 6.379689], [3.556062, 1.562659, 17.299248], [5.859707, 2.722577, 18.505559], [8.082842, 4.017454, 19.21225], [3.633139, 1.432791, 20.157596], [5.854688, 2.728034, 21.085466], [8.086783, 4.008203, 21.99138], [5.561936, 0.66361, 0.463664], [7.79403, 1.943779, 1.369579], [10.01558, 3.239023, 2.297448], [5.565876, 0.654359, 3.242795], [7.789011, 1.949237, 3.949485], [10.092656, 3.109155, 5.155797], [5.70965, 2.978602, 16.075356], [10.17033, 8.118224, 15.353528], [7.935651, 1.69687, 14.428457], [5.712159, 2.973703, 13.498294], [10.165342, 8.126909, 12.601157], [7.937656, 1.693572, 11.690782], [5.711063, 2.978241, 10.764262], [5.71154, 0.404198, 9.853887], [7.936559, 1.69811, 8.95675], [5.713068, 2.974943, 8.026587], [5.706552, 0.412883, 7.101516], [7.939069, 1.693211, 6.379689], [5.784226, 5.421952, 17.299248], [8.087871, 6.58187, 18.505559], [10.311006, 7.876748, 19.21225], [5.861303, 5.292084, 20.157596], [8.082852, 6.587328, 21.085466], [10.314947, 7.867497, 21.99138], [7.7901, 4.522904, 0.463664], [10.022194, 5.803073, 1.369579], [12.243744, 7.098316, 2.297448], [7.79404, 4.513653, 3.242795], [10.017175, 5.80853, 3.949485], [12.32082, 6.968448, 5.155797], [7.937814, 6.837896, 16.075356], [7.942166, 4.258931, 15.353528], [10.163815, 5.556164, 14.428457], [7.940323, 6.832996, 13.498294], [7.937178, 4.267615, 12.601157], [10.16582, 5.552866, 11.690782], [7.939227, 6.837535, 10.764262], [7.939704, 4.263492, 9.853887], [10.164723, 5.557404, 8.95675], [7.941232, 6.834237, 8.026587], [7.934716, 4.272176, 7.101516], [10.167233, 5.552505, 6.379689]]}}, {"cell": "Σ3(111) tilt boundary with one Ga", "site": "in place of one Mo, 0.1 Å from site 1, with like sites only 2.45 Å apart, 11 neighbours at 2.48–3.01 Å and the next at 4.04", "energy_from_the_grain_eV": -0.624, "k_mesh": [5, 5, 2], "energy_eV": -475694.94321080286, "stress_GPa": [[2.4335, -0.0101, 0.0287], [-0.0101, 2.3835, -0.0437], [0.0287, -0.0437, 1.2228]], "total_site_moment_bohr_magnetons": 0.0, "start_made_by": "relaxation in the learned potential PET-OMat", "start_angstrom": {"symbols": ["Mo", "Mo", "Mo", "Mo", "Mo", "Mo", "Mo", "Mo", "Mo", "Mo", "Mo", "Mo", "Mo", "Mo", "Mo", "Mo", "Mo", "Mo", "Mo", "Mo", "Mo", "Mo", "Mo", "Mo", "Mo", "Mo", "Mo", "Mo", "Mo", "Mo", "Mo", "Mo", "Mo", "Mo", "Mo", "Mo", "Mo", "Mo", "Mo", "Mo", "Mo", "Mo", "Mo", "Mo", "Mo", "Mo", "Mo", "Mo", "Mo", "Mo", "Mo", "Mo", "Mo", "Mo", "Mo", "Mo", "Mo", "Mo", "Mo", "Mo", "Mo", "Mo", "Mo", "Mo", "Mo", "Mo", "Mo", "Mo", "Mo", "Mo", "Mo", "Mo", "Mo", "Mo", "Mo", "Mo", "Mo", "Mo", "Mo", "Mo", "Mo", "Mo", "Ga", "Mo", "Mo", "Mo", "Mo", "Mo", "Mo", "Mo", "Mo", "Mo", "Mo", "Mo", "Mo", "Mo"], "cell": [[8.912657, 0.0, 0.0], [4.456328, 7.718587, 0.0], [-1.931076, 0.771859, 22.430559]], "positions": [[-0.89846, 1.565144, 17.306654], [1.414125, 2.724106, 18.513666], [3.638681, 4.018292, 19.221971], [-0.810265, 1.43243, 20.167159], [1.406332, 2.724647, 21.099531], [3.644786, 4.006639, 22.004355], [1.121043, 0.65897, 0.509738], [3.344764, 1.937733, 1.377548], [5.575852, 3.237291, 2.302857], [1.12588, 0.649421, 3.262381], [3.355253, 1.952517, 3.953424], [5.637064, 3.110401, 5.186481], [1.245742, 2.98503, 16.082226], [5.70546, 8.125548, 15.356386], [3.470645, 1.704225, 14.431198], [1.24687, 2.98142, 13.500559], [5.69911, 8.13511, 12.602258], [3.47167, 1.702929, 11.691765], [1.24475, 2.990954, 10.761432], [1.243327, 0.415508, 9.85548], [3.469033, 1.711443, 8.956572], [1.245355, 2.99472, 8.021186], [1.23646, 0.427927, 7.112375], [3.467546, 1.690082, 6.381427], [1.330419, 5.42441, 17.304658], [3.643278, 6.584257, 18.513921], [5.868484, 7.877057, 19.224638], [1.419153, 5.291247, 20.166466], [3.639516, 6.59212, 21.099535], [5.87128, 7.866667, 21.998511], [3.35431, 4.517223, 0.476054], [5.580482, 5.808058, 1.378799], [7.837706, 7.075765, 2.341966], [3.383941, 4.495654, 3.259689], [5.573916, 5.801401, 3.956273], [7.871743, 6.962281, 5.192048], [3.473425, 6.843714, 16.082082], [3.478464, 4.265322, 15.357962], [5.698642, 5.56276, 14.431333], [3.475046, 6.840361, 13.500632], [3.471168, 4.275865, 12.601638], [5.699174, 5.560841, 11.691328], [3.470275, 6.844792, 10.761236], [3.470081, 4.274226, 9.850678], [5.696425, 5.56526, 8.955399], [3.467632, 6.839549, 8.025678], [3.446188, 4.293854, 7.082076], [5.703539, 5.573164, 6.385493], [3.557818, 1.566277, 17.304369], [5.872191, 2.724221, 18.514224], [8.095031, 4.019851, 19.223374], [3.646074, 1.43431, 20.166208], [5.872828, 2.724537, 21.100024], [8.100551, 4.003475, 21.99869], [5.575855, 0.667816, 0.476442], [7.815851, 1.938637, 1.378374], [10.029432, 3.267908, 2.336062], [5.577144, 0.682166, 3.253029], [7.79277, 1.952636, 3.952414], [10.0962, 3.089528, 5.176346], [5.701416, 2.984826, 16.0831], [10.163544, 8.125205, 15.357103], [7.92671, 1.703963, 14.432287], [5.703069, 2.981515, 13.500969], [10.15624, 8.134686, 12.60225], [7.927342, 1.702574, 11.692631], [5.700072, 2.98802, 10.76524], [5.701115, 0.412189, 9.855361], [7.925188, 1.710415, 8.958367], [5.700763, 2.987449, 8.024695], [5.696793, 0.416614, 7.113193], [7.93047, 1.694737, 6.379996], [5.785351, 5.424647, 17.304551], [8.099783, 6.583019, 18.50274], [10.321857, 7.877223, 19.224149], [5.872836, 5.291208, 20.166849], [8.096015, 6.586046, 21.08439], [10.3305, 7.867282, 21.998621], [7.798709, 4.51814, 0.476792], [10.037272, 5.798899, 1.320856], [12.225824, 7.078018, 2.339856], [7.782073, 4.50392, 3.264103], [10.043379, 5.801787, 3.861286], [12.324113, 6.963859, 5.180639], [7.930064, 6.844424, 16.075858], [7.934857, 4.264696, 15.357774], [10.155327, 5.562778, 14.42952], [7.931329, 6.840577, 13.497762], [7.928165, 4.275392, 12.60185], [10.156215, 5.561147, 11.690633], [7.930377, 6.845575, 10.761649], [7.931108, 4.273626, 9.853083], [10.152742, 5.567505, 8.942937], [7.932925, 6.841382, 8.031216], [7.939242, 4.288804, 7.093595], [10.147367, 5.575339, 6.308728]]}, "relaxed_by_dft_angstrom": {"symbols": ["Mo", "Mo", "Mo", "Mo", "Mo", "Mo", "Mo", "Mo", "Mo", "Mo", "Mo", "Mo", "Mo", "Mo", "Mo", "Mo", "Mo", "Mo", "Mo", "Mo", "Mo", "Mo", "Mo", "Mo", "Mo", "Mo", "Mo", "Mo", "Mo", "Mo", "Mo", "Mo", "Mo", "Mo", "Mo", "Mo", "Mo", "Mo", "Mo", "Mo", "Mo", "Mo", "Mo", "Mo", "Mo", "Mo", "Mo", "Mo", "Mo", "Mo", "Mo", "Mo", "Mo", "Mo", "Mo", "Mo", "Mo", "Mo", "Mo", "Mo", "Mo", "Mo", "Mo", "Mo", "Mo", "Mo", "Mo", "Mo", "Mo", "Mo", "Mo", "Mo", "Mo", "Mo", "Mo", "Mo", "Mo", "Mo", "Mo", "Mo", "Mo", "Mo", "Ga", "Mo", "Mo", "Mo", "Mo", "Mo", "Mo", "Mo", "Mo", "Mo", "Mo", "Mo", "Mo", "Mo"], "cell": [[8.912657, 0.0, 0.0], [4.456328, 7.718587, 0.0], [-1.931076, 0.771859, 22.430559]], "positions": [[-0.899687, 1.566892, 17.301142], [1.412003, 2.722279, 18.515219], [3.637619, 4.019368, 19.229295], [-0.81221, 1.436377, 20.169614], [1.404644, 2.731942, 21.10322], [3.641682, 4.013117, 22.010564], [1.118714, 0.663285, 0.515971], [3.328626, 1.938224, 1.381701], [5.572705, 3.243722, 2.287085], [1.11879, 0.659452, 3.316751], [3.363208, 1.97444, 3.95978], [5.634239, 3.117963, 5.166504], [1.247225, 2.982912, 16.084311], [5.707568, 8.122492, 15.35625], [3.470619, 1.701655, 14.431696], [1.249412, 2.97798, 13.500988], [5.699859, 8.132213, 12.602018], [3.474702, 1.697506, 11.689856], [1.24571, 2.988667, 10.763124], [1.245089, 0.410998, 9.855152], [3.468247, 1.704216, 8.961373], [1.25034, 2.988505, 8.013037], [1.23932, 0.417838, 7.112433], [3.470826, 1.668527, 6.382599], [1.329696, 5.424504, 17.299066], [3.643491, 6.588691, 18.515194], [5.865708, 7.87964, 19.238279], [1.418098, 5.294283, 20.160379], [3.635708, 6.593769, 21.102197], [5.865748, 7.872975, 21.992031], [3.349424, 4.526365, 0.471528], [5.576632, 5.829502, 1.383832], [7.831523, 7.086803, 2.361065], [3.379183, 4.507379, 3.241656], [5.567452, 5.795423, 3.966012], [7.901067, 6.947383, 5.208607], [3.474203, 6.840835, 16.083327], [3.480101, 4.262594, 15.3576], [5.699179, 5.561237, 14.431162], [3.477847, 6.836833, 13.501547], [3.473775, 4.272301, 12.60301], [5.701934, 5.55597, 11.689154], [3.469816, 6.841329, 10.763071], [3.470511, 4.267906, 9.85151], [5.69946, 5.56244, 8.961794], [3.470768, 6.828779, 8.02324], [3.464731, 4.275633, 7.077199], [5.714091, 5.570901, 6.392006], [3.558679, 1.565496, 17.305086], [5.871766, 2.724598, 18.515684], [8.092787, 4.020866, 19.232298], [3.644281, 1.437433, 20.161551], [5.869461, 2.730415, 21.103983], [8.099076, 4.007525, 21.994331], [5.571366, 0.671607, 0.470242], [7.822725, 1.939773, 1.380593], [10.024515, 3.2717, 2.341518], [5.568831, 0.699695, 3.246114], [7.7775, 1.972064, 3.954993], [10.097064, 3.120212, 5.175757], [5.702991, 2.982138, 16.08325], [10.164529, 8.122526, 15.353626], [7.929674, 1.700956, 14.433427], [5.704146, 2.979423, 13.500374], [10.157747, 8.133593, 12.604861], [7.92871, 1.69765, 11.691278], [5.701474, 2.984428, 10.761459], [5.704782, 0.404773, 9.855283], [7.931629, 1.703597, 8.963522], [5.703905, 2.977707, 8.025764], [5.703586, 0.417913, 7.122042], [7.936319, 1.680456, 6.377719], [5.786719, 5.424171, 17.304088], [8.097868, 6.585439, 18.499582], [10.320927, 7.880145, 19.234043], [5.871088, 5.294632, 20.16216], [8.093932, 6.589979, 21.08195], [10.331152, 7.872454, 21.992981], [7.796367, 4.528005, 0.471079], [10.028593, 5.812646, 1.289552], [12.223589, 7.090712, 2.349622], [7.772151, 4.516132, 3.251425], [10.044238, 5.804423, 3.822693], [12.298332, 6.951568, 5.187479], [7.932222, 6.840914, 16.071272], [7.936003, 4.261596, 15.355286], [10.157211, 5.560036, 14.429397], [7.932216, 6.837289, 13.497328], [7.927674, 4.271762, 12.603865], [10.158057, 5.557468, 11.686281], [7.933992, 6.841412, 10.764166], [7.936471, 4.266368, 9.853356], [10.156959, 5.558536, 8.949815], [7.940327, 6.830544, 8.03221], [7.932652, 4.270106, 7.095389], [10.151527, 5.570255, 6.286987]]}}, {"cell": "Σ3(111) tilt boundary with one Ga", "site": "in place of one Mo, 0.0 Å from site 3, 14 neighbours at 2.79–3.34 Å and the next at 4.44", "energy_from_the_grain_eV": -0.451, "k_mesh": [5, 5, 2], "energy_eV": -475694.770779998, "stress_GPa": [[2.1016, 0.0113, 0.0287], [0.0113, 2.0703, -0.0985], [0.0287, -0.0985, 1.0189]], "total_site_moment_bohr_magnetons": 0.0, "start_made_by": "relaxation in the learned potential PET-OMat", "start_angstrom": {"symbols": ["Mo", "Mo", "Mo", "Mo", "Mo", "Mo", "Mo", "Mo", "Mo", "Mo", "Mo", "Mo", "Mo", "Mo", "Mo", "Mo", "Mo", "Mo", "Mo", "Mo", "Mo", "Mo", "Mo", "Mo", "Mo", "Mo", "Mo", "Mo", "Mo", "Mo", "Mo", "Mo", "Mo", "Mo", "Mo", "Mo", "Mo", "Mo", "Mo", "Mo", "Mo", "Mo", "Mo", "Mo", "Mo", "Mo", "Mo", "Mo", "Ga", "Mo", "Mo", "Mo", "Mo", "Mo", "Mo", "Mo", "Mo", "Mo", "Mo", "Mo", "Mo", "Mo", "Mo", "Mo", "Mo", "Mo", "Mo", "Mo", "Mo", "Mo", "Mo", "Mo", "Mo", "Mo", "Mo", "Mo", "Mo", "Mo", "Mo", "Mo", "Mo", "Mo", "Mo", "Mo", "Mo", "Mo", "Mo", "Mo", "Mo", "Mo", "Mo", "Mo", "Mo", "Mo", "Mo", "Mo"], "cell": [[8.912657, 0.0, 0.0], [4.456328, 7.718587, 0.0], [-1.931076, 0.771859, 22.430559]], "positions": [[-0.894704, 1.542789, 17.311596], [1.381322, 2.718387, 18.538117], [3.646649, 3.988301, 19.166797], [-0.7998, 1.408095, 20.176023], [1.412825, 2.72154, 21.085213], [3.654159, 3.992144, 21.984162], [1.127655, 0.648585, 0.463647], [3.359257, 1.934177, 1.370154], [5.580109, 3.226794, 2.296479], [1.129281, 0.646803, 3.243084], [3.351187, 1.943365, 3.951115], [5.638908, 3.111406, 5.159501], [1.237296, 3.012753, 16.098919], [5.696052, 8.141976, 15.37744], [3.461825, 1.715266, 14.442505], [1.232306, 2.995115, 13.511974], [5.693671, 8.148305, 12.61193], [3.464383, 1.709238, 11.70873], [1.237187, 2.993779, 10.776246], [1.241468, 0.420429, 9.863904], [3.464438, 1.712443, 8.96176], [1.240907, 2.988066, 8.034502], [1.236494, 0.425212, 7.109479], [3.468485, 1.704821, 6.386573], [1.348897, 5.435247, 17.303028], [3.650989, 6.573504, 18.503578], [5.88319, 7.864351, 19.19313], [1.438756, 5.280115, 20.167199], [3.653488, 6.567659, 21.074129], [5.885727, 7.856132, 21.989169], [3.35904, 4.51349, 0.463504], [5.587421, 5.792492, 1.36894], [7.81116, 7.091034, 2.297213], [3.358104, 4.507288, 3.242172], [5.580387, 5.801362, 3.950621], [7.866556, 6.968975, 5.159729], [3.464232, 6.85306, 16.0885], [3.467776, 4.287281, 15.357234], [5.677351, 5.581202, 14.418467], [3.460353, 6.858354, 13.51887], [3.46147, 4.281118, 12.607244], [5.688285, 5.571681, 11.700129], [3.465375, 6.854081, 10.775424], [3.46723, 4.275017, 9.863316], [5.692245, 5.571525, 8.963758], [3.469394, 6.84735, 8.036533], [3.464853, 4.284392, 7.109328], [5.695984, 5.564911, 6.386299], [3.580522, 1.57462, 17.302343], [5.911136, 2.701936, 18.508201], [8.095635, 4.021278, 19.197698], [3.657002, 1.421903, 20.153734], [5.882022, 2.722125, 21.08328], [8.107848, 3.998336, 21.988951], [5.5833, 0.653497, 0.455684], [7.814336, 1.93478, 1.368288], [10.036233, 3.230099, 2.297123], [5.586079, 0.647038, 3.249541], [7.80856, 1.943769, 3.951614], [10.095088, 3.110672, 5.159233], [5.701114, 3.030347, 16.077031], [10.1351, 8.143648, 15.409948], [7.915676, 1.707548, 14.440316], [5.702127, 2.993618, 13.509277], [10.143809, 8.147434, 12.618645], [7.920255, 1.706635, 11.701189], [5.694808, 2.993185, 10.776], [5.692982, 0.420446, 9.864252], [7.921003, 1.711702, 8.965113], [5.698302, 2.987972, 8.034851], [5.693311, 0.425029, 7.10933], [7.92442, 1.704361, 6.386235], [5.767927, 5.43955, 17.293717], [8.12733, 6.565058, 18.492097], [10.342875, 7.859488, 19.219751], [5.877156, 5.28274, 20.15553], [8.105001, 6.569535, 21.081419], [10.333819, 7.856603, 21.995056], [7.809333, 4.513738, 0.462682], [10.042636, 5.793266, 1.368176], [12.261587, 7.091197, 2.298506], [7.813567, 4.507055, 3.240861], [10.035793, 5.800635, 3.952077], [12.323592, 6.969259, 5.159934], [7.899009, 6.815263, 16.054212], [7.935892, 4.262165, 15.375921], [10.150712, 5.583693, 14.429873], [7.922785, 6.84185, 13.507752], [7.92047, 4.28287, 12.612755], [10.151323, 5.571692, 11.700386], [7.922805, 6.853163, 10.774651], [7.923466, 4.27801, 9.863492], [10.149708, 5.571395, 8.964654], [7.926057, 6.846812, 8.035406], [7.92112, 4.284095, 7.109789], [10.152957, 5.564662, 6.386982]]}, "relaxed_by_dft_angstrom": {"symbols": ["Mo", "Mo", "Mo", "Mo", "Mo", "Mo", "Mo", "Mo", "Mo", "Mo", "Mo", "Mo", "Mo", "Mo", "Mo", "Mo", "Mo", "Mo", "Mo", "Mo", "Mo", "Mo", "Mo", "Mo", "Mo", "Mo", "Mo", "Mo", "Mo", "Mo", "Mo", "Mo", "Mo", "Mo", "Mo", "Mo", "Mo", "Mo", "Mo", "Mo", "Mo", "Mo", "Mo", "Mo", "Mo", "Mo", "Mo", "Mo", "Ga", "Mo", "Mo", "Mo", "Mo", "Mo", "Mo", "Mo", "Mo", "Mo", "Mo", "Mo", "Mo", "Mo", "Mo", "Mo", "Mo", "Mo", "Mo", "Mo", "Mo", "Mo", "Mo", "Mo", "Mo", "Mo", "Mo", "Mo", "Mo", "Mo", "Mo", "Mo", "Mo", "Mo", "Mo", "Mo", "Mo", "Mo", "Mo", "Mo", "Mo", "Mo", "Mo", "Mo", "Mo", "Mo", "Mo", "Mo"], "cell": [[8.912657, 0.0, 0.0], [4.456328, 7.718587, 0.0], [-1.931076, 0.771859, 22.430559]], "positions": [[-0.897714, 1.542706, 17.297774], [1.374517, 2.736916, 18.548717], [3.642696, 3.98828, 19.188137], [-0.805194, 1.41402, 20.165821], [1.406078, 2.729216, 21.097153], [3.649824, 3.995476, 21.986121], [1.12439, 0.65056, 0.472558], [3.355394, 1.937256, 1.373684], [5.578654, 3.225911, 2.298963], [1.127677, 0.645052, 3.2481], [3.352238, 1.941728, 3.952322], [5.638347, 3.114388, 5.16075], [1.238168, 2.996063, 16.091044], [5.708134, 8.13356, 15.366768], [3.466647, 1.706406, 14.448661], [1.230377, 2.992167, 13.50037], [5.698507, 8.141998, 12.61107], [3.466771, 1.705759, 11.698674], [1.238842, 2.992097, 10.77162], [1.243843, 0.420543, 9.861516], [3.465224, 1.712223, 8.960988], [1.239622, 2.990656, 8.032788], [1.234611, 0.426892, 7.104479], [3.468204, 1.707905, 6.386715], [1.352045, 5.437416, 17.30196], [3.64829, 6.575132, 18.508425], [5.883245, 7.875256, 19.207463], [1.430222, 5.290396, 20.161718], [3.651982, 6.572355, 21.075641], [5.883025, 7.86315, 21.988906], [3.356971, 4.519508, 0.471712], [5.583957, 5.796829, 1.364646], [7.811064, 7.093367, 2.301037], [3.356856, 4.507071, 3.246185], [5.58522, 5.795031, 3.950602], [7.865206, 6.970841, 5.160529], [3.467248, 6.849409, 16.083269], [3.473555, 4.278241, 15.349532], [5.683141, 5.572423, 14.427409], [3.46472, 6.85431, 13.518369], [3.466023, 4.273876, 12.608666], [5.689949, 5.568136, 11.694033], [3.467503, 6.851277, 10.778176], [3.468008, 4.272931, 9.86025], [5.692637, 5.570954, 8.961592], [3.468303, 6.850452, 8.038972], [3.464037, 4.288863, 7.104888], [5.694144, 5.56996, 6.385414], [3.575913, 1.572881, 17.301264], [5.902029, 2.717311, 18.52052], [8.093664, 4.020859, 19.212962], [3.650635, 1.427841, 20.141067], [5.883817, 2.731236, 21.096382], [8.104809, 4.002464, 21.994255], [5.580913, 0.657242, 0.468203], [7.81341, 1.937175, 1.371991], [10.036924, 3.230128, 2.299087], [5.585062, 0.646253, 3.250088], [7.809713, 1.943771, 3.952127], [10.094041, 3.114006, 5.15992], [5.713171, 3.010791, 16.066595], [10.136081, 8.139603, 15.394341], [7.921149, 1.705687, 14.438262], [5.711652, 2.9901, 13.496492], [10.146515, 8.141564, 12.613369], [7.923876, 1.701788, 11.693756], [5.695971, 2.992137, 10.769726], [5.692497, 0.420557, 9.863125], [7.921852, 1.710105, 8.962656], [5.69802, 2.991035, 8.033434], [5.692424, 0.426691, 7.103787], [7.922999, 1.705982, 6.384949], [5.766162, 5.43694, 17.306569], [8.113607, 6.570866, 18.500964], [10.335989, 7.866036, 19.234386], [5.8775, 5.287416, 20.152702], [8.099802, 6.566282, 21.092959], [10.328895, 7.863722, 21.99235], [7.806294, 4.518443, 0.471975], [10.041168, 5.795886, 1.371442], [12.261376, 7.092146, 2.304795], [7.812978, 4.506708, 3.242209], [10.035954, 5.798588, 3.953961], [12.325409, 6.969893, 5.162159], [7.916347, 6.802201, 16.043617], [7.935876, 4.258997, 15.365116], [10.155056, 5.570662, 14.432372], [7.92858, 6.830844, 13.49627], [7.92286, 4.278175, 12.606489], [10.155793, 5.567208, 11.694543], [7.923695, 6.851154, 10.768564], [7.924231, 4.277732, 9.861378], [10.151186, 5.570806, 8.962773], [7.925234, 6.848946, 8.035717], [7.920141, 4.285952, 7.107384], [10.152734, 5.569413, 6.387683]]}}, {"cell": "Σ3(111) tilt boundary with one Ga", "site": "in place of one Mo, 0.0 Å from site 2, 13 neighbours at 2.70–3.28 Å and the next at 3.87", "energy_from_the_grain_eV": -0.169, "k_mesh": [5, 5, 2], "energy_eV": -475694.48900072015, "stress_GPa": [[2.1624, 0.0145, 0.0744], [0.0145, 2.1699, -0.0822], [0.0744, -0.0822, 0.7451]], "total_site_moment_bohr_magnetons": 0.0, "start_made_by": "relaxation in the learned potential PET-OMat", "start_angstrom": {"symbols": ["Mo", "Mo", "Mo", "Mo", "Mo", "Mo", "Mo", "Mo", "Mo", "Mo", "Mo", "Mo", "Mo", "Mo", "Mo", "Mo", "Mo", "Mo", "Mo", "Mo", "Mo", "Mo", "Mo", "Mo", "Mo", "Mo", "Mo", "Mo", "Mo", "Mo", "Mo", "Mo", "Mo", "Mo", "Mo", "Mo", "Mo", "Mo", "Mo", "Mo", "Mo", "Mo", "Mo", "Mo", "Mo", "Mo", "Mo", "Mo", "Mo", "Mo", "Mo", "Mo", "Mo", "Mo", "Mo", "Mo", "Mo", "Mo", "Mo", "Mo", "Mo", "Mo", "Mo", "Mo", "Mo", "Mo", "Mo", "Mo", "Mo", "Mo", "Mo", "Mo", "Mo", "Mo", "Mo", "Mo", "Mo", "Mo", "Mo", "Mo", "Mo", "Ga", "Mo", "Mo", "Mo", "Mo", "Mo", "Mo", "Mo", "Mo", "Mo", "Mo", "Mo", "Mo", "Mo", "Mo"], "cell": [[8.912657, 0.0, 0.0], [4.456328, 7.718587, 0.0], [-1.931076, 0.771859, 22.430559]], "positions": [[-0.898003, 1.566679, 17.30649], [1.410546, 2.730597, 18.512754], [3.633308, 4.025027, 19.220846], [-0.820743, 1.438122, 20.16827], [1.405164, 2.736229, 21.094566], [3.631059, 4.011363, 22.002547], [1.108162, 0.668893, 0.467139], [3.345774, 1.952162, 1.380568], [5.547049, 3.23522, 2.297902], [1.106211, 0.652856, 3.2455], [3.344974, 1.952711, 3.961516], [5.646968, 3.118083, 5.140507], [1.248225, 2.980705, 16.081498], [5.709143, 8.120018, 15.358963], [3.47405, 1.69805, 14.433463], [1.250998, 2.974557, 13.502698], [5.70443, 8.127626, 12.605209], [3.476372, 1.693993, 11.693711], [1.24972, 2.978641, 10.76729], [1.249959, 0.404679, 9.855988], [3.475331, 1.697593, 8.958943], [1.254193, 2.974317, 8.028764], [1.24427, 0.41606, 7.103388], [3.479686, 1.690126, 6.380373], [1.329124, 5.42461, 17.305798], [3.644063, 6.587385, 18.513441], [5.861819, 7.885044, 19.221233], [1.41204, 5.305108, 20.168481], [3.626707, 6.598591, 21.089504], [5.866218, 7.883323, 22.001497], [3.340934, 4.534743, 0.468809], [5.596697, 5.797042, 1.381105], [7.795117, 7.133225, 2.294481], [3.347251, 4.532323, 3.247999], [5.543097, 5.830713, 3.972054], [7.867025, 6.946174, 5.128094], [3.47447, 6.84049, 16.082324], [3.480858, 4.260793, 15.358555], [5.702042, 5.557724, 14.434299], [3.478851, 6.834353, 13.502974], [3.476245, 4.268112, 12.605413], [5.704652, 5.553546, 11.694985], [3.477584, 6.838651, 10.769566], [3.478248, 4.26466, 9.857033], [5.701405, 5.559139, 8.962208], [3.477661, 6.838434, 8.024442], [3.472877, 4.269113, 7.106814], [5.695184, 5.556289, 6.395362], [3.557045, 1.566523, 17.306596], [5.866641, 2.735463, 18.512452], [8.090799, 4.024614, 19.221329], [3.64505, 1.437712, 20.167697], [5.861536, 2.729161, 21.08754], [8.10094, 4.011654, 22.003655], [5.574533, 0.668591, 0.466581], [7.801019, 1.978093, 1.379452], [10.042942, 3.235113, 2.301245], [5.590743, 0.650577, 3.247362], [7.800887, 1.933261, 3.953112], [10.105113, 3.10652, 5.150505], [5.704434, 2.980493, 16.080101], [10.16589, 8.120219, 15.358997], [7.93092, 1.697846, 14.433653], [5.707326, 2.974672, 13.502405], [10.160098, 8.127899, 12.604683], [7.932498, 1.694301, 11.693787], [5.7062, 2.978339, 10.766417], [5.706438, 0.404422, 9.855324], [7.93194, 1.698119, 8.95762], [5.705812, 2.974388, 8.026716], [5.703491, 0.414773, 7.102184], [7.934772, 1.703797, 6.375249], [5.786322, 5.425485, 17.300377], [8.089624, 6.587496, 18.512736], [10.318646, 7.883826, 19.211231], [5.868947, 5.298887, 20.178149], [8.095852, 6.59825, 21.087911], [10.322112, 7.874719, 22.02412], [7.797677, 4.531936, 0.420007], [10.00602, 5.797077, 1.380615], [12.251083, 7.105638, 2.296769], [7.795851, 4.531822, 3.284217], [10.048488, 5.823725, 3.961718], [12.320588, 6.9811, 5.156596], [7.933733, 6.840554, 16.080655], [7.938197, 4.26062, 15.358248], [10.158844, 5.556969, 14.433313], [7.935473, 6.834308, 13.502707], [7.932016, 4.268472, 12.605721], [10.160619, 5.553614, 11.69461], [7.934432, 6.837955, 10.766164], [7.934966, 4.26414, 9.856955], [10.16152, 5.558658, 8.959562], [7.935615, 6.834544, 8.022233], [7.930152, 4.274711, 7.122166], [10.166358, 5.552238, 6.384107]]}, "relaxed_by_dft_angstrom": {"symbols": ["Mo", "Mo", "Mo", "Mo", "Mo", "Mo", "Mo", "Mo", "Mo", "Mo", "Mo", "Mo", "Mo", "Mo", "Mo", "Mo", "Mo", "Mo", "Mo", "Mo", "Mo", "Mo", "Mo", "Mo", "Mo", "Mo", "Mo", "Mo", "Mo", "Mo", "Mo", "Mo", "Mo", "Mo", "Mo", "Mo", "Mo", "Mo", "Mo", "Mo", "Mo", "Mo", "Mo", "Mo", "Mo", "Mo", "Mo", "Mo", "Mo", "Mo", "Mo", "Mo", "Mo", "Mo", "Mo", "Mo", "Mo", "Mo", "Mo", "Mo", "Mo", "Mo", "Mo", "Mo", "Mo", "Mo", "Mo", "Mo", "Mo", "Mo", "Mo", "Mo", "Mo", "Mo", "Mo", "Mo", "Mo", "Mo", "Mo", "Mo", "Mo", "Ga", "Mo", "Mo", "Mo", "Mo", "Mo", "Mo", "Mo", "Mo", "Mo", "Mo", "Mo", "Mo", "Mo", "Mo"], "cell": [[8.912657, 0.0, 0.0], [4.456328, 7.718587, 0.0], [-1.931076, 0.771859, 22.430559]], "positions": [[-0.897854, 1.569436, 17.302466], [1.406891, 2.735024, 18.512056], [3.628266, 4.025025, 19.221465], [-0.826027, 1.44048, 20.159587], [1.404814, 2.738874, 21.095537], [3.627618, 4.012434, 21.988027], [1.108905, 0.67033, 0.468621], [3.345455, 1.950523, 1.362154], [5.547265, 3.235871, 2.300983], [1.120062, 0.661932, 3.219063], [3.349555, 1.960633, 3.982002], [5.659855, 3.130007, 5.125956], [1.251674, 2.975528, 16.08075], [5.711664, 8.114651, 15.358031], [3.474323, 1.694947, 14.429393], [1.252253, 2.972867, 13.505102], [5.704453, 8.124037, 12.609339], [3.47657, 1.691662, 11.697552], [1.251262, 2.977019, 10.774887], [1.246308, 0.401823, 9.858843], [3.473282, 1.697984, 8.967616], [1.254642, 2.971493, 8.03147], [1.244983, 0.411021, 7.109815], [3.478322, 1.681838, 6.400668], [1.327965, 5.426335, 17.3007], [3.647019, 6.590344, 18.509601], [5.861034, 7.893305, 19.224454], [1.41045, 5.314107, 20.1593], [3.626361, 6.600105, 21.084357], [5.866296, 7.890276, 21.983918], [3.341673, 4.537966, 0.470644], [5.600972, 5.798141, 1.371371], [7.797024, 7.135236, 2.293269], [3.348495, 4.52283, 3.211186], [5.530797, 5.836408, 3.976613], [7.864895, 6.926654, 5.130009], [3.471623, 6.838141, 16.080709], [3.484898, 4.256847, 15.358215], [5.704125, 5.553633, 14.438334], [3.48058, 6.831658, 13.500343], [3.47797, 4.266114, 12.609037], [5.707444, 5.549693, 11.697949], [3.476511, 6.837421, 10.775463], [3.477878, 4.266508, 9.858767], [5.696545, 5.560365, 8.971563], [3.475795, 6.833562, 8.00603], [3.474094, 4.265868, 7.106164], [5.703821, 5.553861, 6.406234], [3.555249, 1.569089, 17.299957], [5.864442, 2.749151, 18.511411], [8.091435, 4.026217, 19.222181], [3.646839, 1.440422, 20.157801], [5.861968, 2.731469, 21.084729], [8.103108, 4.01325, 21.990376], [5.575349, 0.669629, 0.467134], [7.801728, 1.991672, 1.380216], [10.047411, 3.235013, 2.311608], [5.578909, 0.659042, 3.221105], [7.80394, 1.918687, 3.96086], [10.094549, 3.113834, 5.14617], [5.705259, 2.967832, 16.078114], [10.168164, 8.116391, 15.349896], [7.934517, 1.695066, 14.43343], [5.70876, 2.973443, 13.503262], [10.161657, 8.125241, 12.609061], [7.933642, 1.694834, 11.697045], [5.702976, 2.976427, 10.773432], [5.707396, 0.403121, 9.856628], [7.93257, 1.691239, 8.969433], [5.70406, 2.972009, 8.027899], [5.701182, 0.411327, 7.111835], [7.934237, 1.711424, 6.392261], [5.786531, 5.424751, 17.313588], [8.079167, 6.588955, 18.508644], [10.31637, 7.886965, 19.202589], [5.866369, 5.30392, 20.177039], [8.096788, 6.599611, 21.084546], [10.320839, 7.880399, 22.021822], [7.797264, 4.53281, 0.429387], [9.999271, 5.795591, 1.375458], [12.252149, 7.111646, 2.311938], [7.795225, 4.5414, 3.288997], [10.070065, 5.830353, 3.968134], [12.314555, 6.984459, 5.133648], [7.94182, 6.839619, 16.07722], [7.938517, 4.256656, 15.358813], [10.160933, 5.550963, 14.432517], [7.93627, 6.830709, 13.50288], [7.931711, 4.265739, 12.610471], [10.158757, 5.54913, 11.696705], [7.934095, 6.83977, 10.774489], [7.933398, 4.263062, 9.849489], [10.165097, 5.558068, 8.969657], [7.935555, 6.833666, 8.031768], [7.928026, 4.267022, 7.151578], [10.150291, 5.545275, 6.398083]]}}, {"cell": "clean Σ5(310) tilt boundary", "k_mesh": [4, 3, 2], "energy_eV": -536478.7036538422, "stress_GPa": [[3.341, 0.0, -0.0], [0.0, 1.9473, -0.0], [-0.0, -0.0, 0.4191]], "total_site_moment_bohr_magnetons": 0.0, "start_made_by": "relaxation in the learned potential PET-OMat", "start_angstrom": {"symbols": ["Mo", "Mo", "Mo", "Mo", "Mo", "Mo", "Mo", "Mo", "Mo", "Mo", "Mo", "Mo", "Mo", "Mo", "Mo", "Mo", "Mo", "Mo", "Mo", "Mo", "Mo", "Mo", "Mo", "Mo", "Mo", "Mo", "Mo", "Mo", "Mo", "Mo", "Mo", "Mo", "Mo", "Mo", "Mo", "Mo", "Mo", "Mo", "Mo", "Mo", "Mo", "Mo", "Mo", "Mo", "Mo", "Mo", "Mo", "Mo", "Mo", "Mo", "Mo", "Mo", "Mo", "Mo", "Mo", "Mo", "Mo", "Mo", "Mo", "Mo", "Mo", "Mo", "Mo", "Mo", "Mo", "Mo", "Mo", "Mo", "Mo", "Mo", "Mo", "Mo", "Mo", "Mo", "Mo", "Mo", "Mo", "Mo", "Mo", "Mo", "Mo", "Mo", "Mo", "Mo", "Mo", "Mo", "Mo", "Mo", "Mo", "Mo", "Mo", "Mo", "Mo", "Mo", "Mo", "Mo", "Mo", "Mo", "Mo", "Mo", "Mo", "Mo", "Mo", "Mo", "Mo", "Mo", "Mo", "Mo"], "cell": [[9.4533, 0.0, 0.0], [0.0, 9.964653, 0.0], [0.0, 0.0, 18.447028]], "positions": [[1.595761, 3.231498, 14.533209], [3.253524, 1.236072, 15.439747], [3.229547, 4.246029, 16.446156], [1.664673, 2.236497, 17.459469], [0.089123, 0.262707, 18.42249], [3.229547, 3.235501, 0.988775], [1.677974, 1.263132, 1.995184], [1.595761, 4.250032, 2.901722], [3.5426, 2.213315, 4.105708], [1.96705, 0.285889, 13.329222], [2.338338, 3.231498, 12.125236], [0.680576, 1.236072, 11.218698], [3.855652, 4.246029, 10.212289], [2.269427, 2.236497, 9.198976], [0.693877, 0.262707, 8.235955], [3.855652, 3.235501, 7.222642], [2.256126, 1.263132, 6.216233], [2.338338, 4.250032, 5.309695], [3.171311, 8.213825, 14.533209], [4.829074, 6.218399, 15.439747], [4.805097, 9.228356, 16.446156], [3.240223, 7.218823, 17.459469], [1.664673, 5.245033, 18.42249], [4.805097, 8.217828, 0.988775], [3.253524, 6.245458, 1.995184], [3.171311, 9.232358, 2.901722], [5.11815, 7.195641, 4.105708], [3.5426, 5.268216, 13.329222], [3.913888, 8.213825, 12.125236], [2.256126, 6.218399, 11.218698], [5.431202, 9.228356, 10.212289], [3.844977, 7.218823, 9.198976], [2.269427, 5.245033, 8.235955], [5.431202, 8.217828, 7.222642], [3.831676, 6.245458, 6.216233], [3.913888, 9.232358, 5.309695], [4.746861, 3.231498, 14.533209], [6.404624, 1.236072, 15.439747], [6.380647, 4.246029, 16.446156], [4.815773, 2.236497, 17.459469], [3.240223, 0.262707, 18.42249], [6.380647, 3.235501, 0.988775], [4.829074, 1.263132, 1.995184], [4.746861, 4.250032, 2.901722], [6.6937, 2.213315, 4.105708], [5.11815, 0.285889, 13.329222], [5.489438, 3.231498, 12.125236], [3.831676, 1.236072, 11.218698], [7.006752, 4.246029, 10.212289], [5.420527, 2.236497, 9.198976], [3.844977, 0.262707, 8.235955], [7.006752, 3.235501, 7.222642], [5.407226, 1.263132, 6.216233], [5.489438, 4.250032, 5.309695], [6.322411, 8.213825, 14.533209], [7.980174, 6.218399, 15.439747], [7.956197, 9.228356, 16.446156], [6.391323, 7.218823, 17.459469], [4.815773, 5.245033, 18.42249], [7.956197, 8.217828, 0.988775], [6.404624, 6.245458, 1.995184], [6.322411, 9.232358, 2.901722], [8.26925, 7.195641, 4.105708], [6.6937, 5.268216, 13.329222], [7.064988, 8.213825, 12.125236], [5.407226, 6.218399, 11.218698], [8.582302, 9.228356, 10.212289], [6.996077, 7.218823, 9.198976], [5.420527, 5.245033, 8.235955], [8.582302, 8.217828, 7.222642], [6.982776, 6.245458, 6.216233], [7.064988, 9.232358, 5.309695], [7.897961, 3.231498, 14.533209], [0.102424, 1.236072, 15.439747], [0.078447, 4.246029, 16.446156], [7.966873, 2.236497, 17.459469], [6.391323, 0.262707, 18.42249], [0.078447, 3.235501, 0.988775], [7.980174, 1.263132, 1.995184], [7.897961, 4.250032, 2.901722], [0.3915, 2.213315, 4.105708], [8.26925, 0.285889, 13.329222], [8.640538, 3.231498, 12.125236], [6.982776, 1.236072, 11.218698], [0.704552, 4.246029, 10.212289], [8.571627, 2.236497, 9.198976], [6.996077, 0.262707, 8.235955], [0.704552, 3.235501, 7.222642], [8.558326, 1.263132, 6.216233], [8.640538, 4.250032, 5.309695], [0.020211, 8.213825, 14.533209], [1.677974, 6.218399, 15.439747], [1.653997, 9.228356, 16.446156], [0.089123, 7.218823, 17.459469], [7.966873, 5.245033, 18.42249], [1.653997, 8.217828, 0.988775], [0.102424, 6.245458, 1.995184], [0.020211, 9.232358, 2.901722], [1.96705, 7.195641, 4.105708], [0.3915, 5.268216, 13.329222], [0.762788, 8.213825, 12.125236], [8.558326, 6.218399, 11.218698], [2.280102, 9.228356, 10.212289], [0.693877, 7.218823, 9.198976], [8.571627, 5.245033, 8.235955], [2.280102, 8.217828, 7.222642], [0.680576, 6.245458, 6.216233], [0.762788, 9.232358, 5.309695]]}, "relaxed_by_dft_angstrom": {"symbols": ["Mo", "Mo", "Mo", "Mo", "Mo", "Mo", "Mo", "Mo", "Mo", "Mo", "Mo", "Mo", "Mo", "Mo", "Mo", "Mo", "Mo", "Mo", "Mo", "Mo", "Mo", "Mo", "Mo", "Mo", "Mo", "Mo", "Mo", "Mo", "Mo", "Mo", "Mo", "Mo", "Mo", "Mo", "Mo", "Mo", "Mo", "Mo", "Mo", "Mo", "Mo", "Mo", "Mo", "Mo", "Mo", "Mo", "Mo", "Mo", "Mo", "Mo", "Mo", "Mo", "Mo", "Mo", "Mo", "Mo", "Mo", "Mo", "Mo", "Mo", "Mo", "Mo", "Mo", "Mo", "Mo", "Mo", "Mo", "Mo", "Mo", "Mo", "Mo", "Mo", "Mo", "Mo", "Mo", "Mo", "Mo", "Mo", "Mo", "Mo", "Mo", "Mo", "Mo", "Mo", "Mo", "Mo", "Mo", "Mo", "Mo", "Mo", "Mo", "Mo", "Mo", "Mo", "Mo", "Mo", "Mo", "Mo", "Mo", "Mo", "Mo", "Mo", "Mo", "Mo", "Mo", "Mo", "Mo", "Mo"], "cell": [[9.4533, 0.0, 0.0], [0.0, 9.964653, 0.0], [0.0, 0.0, 18.447028]], "positions": [[1.545399, 3.231397, 14.525687], [3.215386, 1.236383, 15.444027], [3.210681, 4.246553, 16.451432], [1.638104, 2.239576, 17.453276], [0.062554, 0.259628, 18.428683], [3.210681, 3.234977, 0.983498], [1.639836, 1.262821, 1.990903], [1.545399, 4.250133, 2.909244], [3.5426, 2.216938, 4.105708], [1.96705, 0.282266, 13.329222], [2.388701, 3.231397, 12.132758], [0.718713, 1.236383, 11.214417], [3.874518, 4.246553, 10.207012], [2.295996, 2.239576, 9.205169], [0.720446, 0.259628, 8.229762], [3.874518, 3.234977, 7.227918], [2.294263, 1.262821, 6.220513], [2.388701, 4.250133, 5.302173], [3.120949, 8.213724, 14.525687], [4.790936, 6.218709, 15.444027], [4.786231, 9.22888, 16.451432], [3.213654, 7.221902, 17.453276], [1.638104, 5.241955, 18.428683], [4.786231, 8.217304, 0.983498], [3.215386, 6.245147, 1.990903], [3.120949, 9.23246, 2.909244], [5.11815, 7.199264, 4.105708], [3.5426, 5.264593, 13.329222], [3.964251, 8.213724, 12.132758], [2.294263, 6.218709, 11.214417], [5.450068, 9.22888, 10.207012], [3.871546, 7.221902, 9.205169], [2.295996, 5.241955, 8.229762], [5.450068, 8.217304, 7.227918], [3.869813, 6.245147, 6.220513], [3.964251, 9.23246, 5.302173], [4.696499, 3.231397, 14.525687], [6.366486, 1.236383, 15.444027], [6.361781, 4.246553, 16.451432], [4.789204, 2.239576, 17.453276], [3.213654, 0.259628, 18.428683], [6.361781, 3.234977, 0.983498], [4.790936, 1.262821, 1.990903], [4.696499, 4.250133, 2.909244], [6.6937, 2.216938, 4.105708], [5.11815, 0.282266, 13.329222], [5.539801, 3.231397, 12.132758], [3.869813, 1.236383, 11.214417], [7.025618, 4.246553, 10.207012], [5.447096, 2.239576, 9.205169], [3.871546, 0.259628, 8.229762], [7.025618, 3.234977, 7.227918], [5.445363, 1.262821, 6.220513], [5.539801, 4.250133, 5.302173], [6.272049, 8.213724, 14.525687], [7.942036, 6.218709, 15.444027], [7.937331, 9.22888, 16.451432], [6.364754, 7.221902, 17.453276], [4.789204, 5.241955, 18.428683], [7.937331, 8.217304, 0.983498], [6.366486, 6.245147, 1.990903], [6.272049, 9.23246, 2.909244], [8.26925, 7.199264, 4.105708], [6.6937, 5.264593, 13.329222], [7.115351, 8.213724, 12.132758], [5.445363, 6.218709, 11.214417], [8.601168, 9.22888, 10.207012], [7.022646, 7.221902, 9.205169], [5.447096, 5.241955, 8.229762], [8.601168, 8.217304, 7.227918], [7.020913, 6.245147, 6.220513], [7.115351, 9.23246, 5.302173], [7.847599, 3.231397, 14.525687], [0.064286, 1.236383, 15.444027], [0.059581, 4.246553, 16.451432], [7.940304, 2.239576, 17.453276], [6.364754, 0.259628, 18.428683], [0.059581, 3.234977, 0.983498], [7.942036, 1.262821, 1.990903], [7.847599, 4.250133, 2.909244], [0.3915, 2.216938, 4.105708], [8.26925, 0.282266, 13.329222], [8.690901, 3.231397, 12.132758], [7.020913, 1.236383, 11.214417], [0.723418, 4.246553, 10.207012], [8.598196, 2.239576, 9.205169], [7.022646, 0.259628, 8.229762], [0.723418, 3.234977, 7.227918], [8.596463, 1.262821, 6.220513], [8.690901, 4.250133, 5.302173], [-0.030151, 8.213724, 14.525687], [1.639836, 6.218709, 15.444027], [1.635131, 9.22888, 16.451432], [0.062554, 7.221902, 17.453276], [7.940304, 5.241955, 18.428683], [1.635131, 8.217304, 0.983498], [0.064286, 6.245147, 1.990903], [-0.030151, 9.23246, 2.909244], [1.96705, 7.199264, 4.105708], [0.3915, 5.264593, 13.329222], [0.813151, 8.213724, 12.132758], [8.596463, 6.218709, 11.214417], [2.298968, 9.22888, 10.207012], [0.720446, 7.221902, 9.205169], [8.598196, 5.241955, 8.229762], [2.298968, 8.217304, 7.227918], [0.718713, 6.245147, 6.220513], [0.813151, 9.23246, 5.302173]]}}, {"cell": "Σ5(310) tilt boundary with one Ga", "site": "in place of one Mo, 0.1 Å from site 2, with like sites only 2.54 Å apart, 13 neighbours at 2.57–3.48 Å and the next at 4.08", "energy_from_the_grain_eV": -0.393, "k_mesh": [4, 3, 2], "energy_eV": -535301.9206988289, "stress_GPa": [[3.4757, 0.0363, 0.1774], [0.0363, 2.1966, -0.1455], [0.1774, -0.1455, 0.5471]], "total_site_moment_bohr_magnetons": 0.0, "start_made_by": "relaxation in the learned potential PET-OMat", "start_angstrom": {"symbols": ["Mo", "Mo", "Mo", "Mo", "Mo", "Mo", "Mo", "Mo", "Mo", "Mo", "Mo", "Mo", "Mo", "Mo", "Mo", "Mo", "Mo", "Mo", "Mo", "Mo", "Mo", "Mo", "Mo", "Mo", "Mo", "Mo", "Mo", "Mo", "Mo", "Mo", "Mo", "Mo", "Mo", "Mo", "Mo", "Mo", "Mo", "Mo", "Mo", "Mo", "Mo", "Mo", "Mo", "Mo", "Mo", "Mo", "Mo", "Mo", "Mo", "Mo", "Mo", "Mo", "Mo", "Mo", "Mo", "Mo", "Mo", "Mo", "Mo", "Mo", "Mo", "Ga", "Mo", "Mo", "Mo", "Mo", "Mo", "Mo", "Mo", "Mo", "Mo", "Mo", "Mo", "Mo", "Mo", "Mo", "Mo", "Mo", "Mo", "Mo", "Mo", "Mo", "Mo", "Mo", "Mo", "Mo", "Mo", "Mo", "Mo", "Mo", "Mo", "Mo", "Mo", "Mo", "Mo", "Mo", "Mo", "Mo", "Mo", "Mo", "Mo", "Mo", "Mo", "Mo", "Mo", "Mo", "Mo", "Mo"], "cell": [[9.4533, 0.0, 0.0], [0.0, 9.964653, 0.0], [0.0, 0.0, 18.447028]], "positions": [[1.550566, 3.222717, 14.531314], [3.224584, 1.232314, 15.456182], [3.220666, 4.240258, 16.463777], [1.651333, 2.23456, 17.464829], [0.07839, 0.2586, 18.430162], [3.222398, 3.223829, 0.998293], [1.648834, 1.257366, 2.005865], [1.554318, 4.250956, 2.912011], [3.545138, 2.217734, 4.112635], [1.969407, 0.283928, 13.337957], [2.381387, 3.239089, 12.137288], [0.713109, 1.243969, 11.222103], [3.867319, 4.257615, 10.213376], [2.285857, 2.248731, 9.21269], [0.707094, 0.268527, 8.233644], [3.863256, 3.250202, 7.235585], [2.27564, 1.273978, 6.22986], [2.380163, 4.255847, 5.308947], [3.131663, 8.213897, 14.535844], [4.801301, 6.212162, 15.452723], [4.796488, 9.223279, 16.459864], [3.220259, 7.212859, 17.456488], [1.647838, 5.245792, 18.430046], [4.793957, 8.199488, 0.974913], [3.225982, 6.2413, 1.997269], [3.134604, 9.229041, 2.914717], [5.112892, 7.207912, 4.135887], [3.543496, 5.265554, 13.34143], [3.961498, 8.222053, 12.140239], [2.289883, 6.228462, 11.219924], [5.443456, 9.239404, 10.214008], [3.863239, 7.232307, 9.20907], [2.286574, 5.251616, 8.23705], [5.439228, 8.237699, 7.229341], [3.860899, 6.25698, 6.217201], [3.927855, 9.242951, 5.322651], [4.701559, 3.226133, 14.532176], [6.372663, 1.223927, 15.481014], [6.369526, 4.237687, 16.46125], [4.800797, 2.231282, 17.466745], [3.230744, 0.254503, 18.441735], [6.368894, 3.235993, 0.998182], [4.803975, 1.264091, 2.00744], [4.698498, 4.262063, 2.917623], [6.690899, 2.239513, 4.103294], [5.122117, 0.288897, 13.338408], [5.532236, 3.241519, 12.136819], [3.864032, 1.245716, 11.225129], [7.019329, 4.25819, 10.211955], [5.438062, 2.250833, 9.213174], [3.861243, 0.272361, 8.242187], [7.016097, 3.245291, 7.236637], [5.427665, 1.28025, 6.2323], [5.533314, 4.261068, 5.304672], [6.277537, 8.213721, 14.531019], [7.949337, 6.211632, 15.449588], [7.947915, 9.227643, 16.447234], [6.373908, 7.212448, 17.455665], [4.800371, 5.230804, 18.437971], [7.993607, 8.187515, 0.927578], [6.381215, 6.266448, 2.013651], [6.373966, 9.182627, 2.843302], [8.266551, 7.204753, 4.109467], [6.695552, 5.264111, 13.335554], [7.111963, 8.220129, 12.136651], [5.441204, 6.228955, 11.221316], [8.59418, 9.235385, 10.207246], [7.013775, 7.234174, 9.205136], [5.439303, 5.25744, 8.232268], [8.574946, 8.23598, 7.213278], [7.007982, 6.255073, 6.218957], [7.075967, 9.269048, 5.318013], [7.848678, 3.224183, 14.529892], [0.070262, 1.232161, 15.451134], [0.067208, 4.240038, 16.459737], [7.952331, 2.232693, 17.462932], [6.3784, 0.233877, 18.485592], [0.074686, 3.229861, 0.990942], [7.967237, 1.276729, 1.998587], [7.856312, 4.251217, 2.912761], [0.394, 2.217871, 4.116286], [8.271686, 0.282464, 13.334374], [8.683433, 3.236624, 12.136814], [7.015108, 1.246496, 11.225869], [0.716414, 4.255553, 10.211056], [8.588468, 2.249049, 9.209877], [7.01242, 0.270797, 8.238292], [0.712448, 3.244953, 7.233031], [8.571834, 1.26802, 6.221617], [8.680457, 4.258738, 5.306796], [-0.023075, 8.21101, 14.533499], [1.651209, 6.211414, 15.433685], [1.647551, 9.225239, 16.461213], [0.079994, 7.21318, 17.452905], [7.947029, 5.224657, 18.432796], [1.660911, 8.215828, 0.991537], [0.077831, 6.237215, 1.991453], [-0.022041, 9.223652, 2.894381], [1.959281, 7.196491, 4.114947], [0.393478, 5.262039, 13.336987], [0.809482, 8.219453, 12.137811], [8.592369, 6.227311, 11.2204], [2.290996, 9.23691, 10.214231], [0.711155, 7.229385, 9.212304], [8.589054, 5.258143, 8.232367], [2.281649, 8.227639, 7.231877], [0.705698, 6.255793, 6.221873], [0.798318, 9.24195, 5.302456]]}, "relaxed_by_dft_angstrom": {"symbols": ["Mo", "Mo", "Mo", "Mo", "Mo", "Mo", "Mo", "Mo", "Mo", "Mo", "Mo", "Mo", "Mo", "Mo", "Mo", "Mo", "Mo", "Mo", "Mo", "Mo", "Mo", "Mo", "Mo", "Mo", "Mo", "Mo", "Mo", "Mo", "Mo", "Mo", "Mo", "Mo", "Mo", "Mo", "Mo", "Mo", "Mo", "Mo", "Mo", "Mo", "Mo", "Mo", "Mo", "Mo", "Mo", "Mo", "Mo", "Mo", "Mo", "Mo", "Mo", "Mo", "Mo", "Mo", "Mo", "Mo", "Mo", "Mo", "Mo", "Mo", "Mo", "Ga", "Mo", "Mo", "Mo", "Mo", "Mo", "Mo", "Mo", "Mo", "Mo", "Mo", "Mo", "Mo", "Mo", "Mo", "Mo", "Mo", "Mo", "Mo", "Mo", "Mo", "Mo", "Mo", "Mo", "Mo", "Mo", "Mo", "Mo", "Mo", "Mo", "Mo", "Mo", "Mo", "Mo", "Mo", "Mo", "Mo", "Mo", "Mo", "Mo", "Mo", "Mo", "Mo", "Mo", "Mo", "Mo", "Mo"], "cell": [[9.4533, 0.0, 0.0], [0.0, 9.964653, 0.0], [0.0, 0.0, 18.447028]], "positions": [[1.547454, 3.223695, 14.530826], [3.222837, 1.234548, 15.458878], [3.215375, 4.240567, 16.462811], [1.643465, 2.234599, 17.466775], [0.077614, 0.257985, 18.427308], [3.215229, 3.225855, 0.996829], [1.646452, 1.252247, 2.008843], [1.546423, 4.250678, 2.913912], [3.5491, 2.218855, 4.113198], [1.970266, 0.286719, 13.335508], [2.381223, 3.242318, 12.138139], [0.713051, 1.244294, 11.22112], [3.8706, 4.255882, 10.212712], [2.290131, 2.246939, 9.213189], [0.713029, 0.267861, 8.233764], [3.870073, 3.246898, 7.232808], [2.275994, 1.276805, 6.227941], [2.393509, 4.258499, 5.304841], [3.13269, 8.217973, 14.53931], [4.802013, 6.212788, 15.453951], [4.789757, 9.227325, 16.454437], [3.215475, 7.214871, 17.455785], [1.641449, 5.246926, 18.430598], [4.785534, 8.205407, 0.979525], [3.223867, 6.241713, 1.994008], [3.138791, 9.230556, 2.915713], [5.115148, 7.224878, 4.14367], [3.540804, 5.267932, 13.34347], [3.971532, 8.217427, 12.145497], [2.290162, 6.224964, 11.217953], [5.447645, 9.238114, 10.216793], [3.869329, 7.233029, 9.208337], [2.28842, 5.252804, 8.239285], [5.446853, 8.235204, 7.229148], [3.864652, 6.253766, 6.215662], [3.935985, 9.24119, 5.314761], [4.697103, 3.228193, 14.527664], [6.372014, 1.226177, 15.477094], [6.363594, 4.237258, 16.457097], [4.793178, 2.232831, 17.462519], [3.218448, 0.255896, 18.440971], [6.361605, 3.240463, 0.998889], [4.799838, 1.264693, 2.007724], [4.701067, 4.267008, 2.918703], [6.689152, 2.215737, 4.102318], [5.121254, 0.291595, 13.337927], [5.532715, 3.243204, 12.137135], [3.864332, 1.243002, 11.225509], [7.02318, 4.255843, 10.209495], [5.444718, 2.249461, 9.213605], [3.864195, 0.272058, 8.242013], [7.022646, 3.247105, 7.233131], [5.421171, 1.281393, 6.238344], [5.538528, 4.251524, 5.301958], [6.276184, 8.214176, 14.530077], [7.949826, 6.211369, 15.45053], [7.940575, 9.228344, 16.445846], [6.368268, 7.207793, 17.452611], [4.796001, 5.232538, 18.43657], [7.97952, 8.188552, 0.933641], [6.383527, 6.2722, 2.009177], [6.393122, 9.195593, 2.8467], [8.263052, 7.203156, 4.120934], [6.695499, 5.261929, 13.336537], [7.117916, 8.219472, 12.141484], [5.441163, 6.226125, 11.219153], [8.599478, 9.23351, 10.211056], [7.018062, 7.233516, 9.208411], [5.440528, 5.256177, 8.232362], [8.582147, 8.237454, 7.21636], [7.00641, 6.252419, 6.226323], [7.081802, 9.271964, 5.324399], [7.843104, 3.222421, 14.525877], [0.07222, 1.233009, 15.45253], [0.06138, 4.238018, 16.459986], [7.945727, 2.233733, 17.458996], [6.368741, 0.236703, 18.479835], [0.068566, 3.227572, 0.993943], [7.963479, 1.263058, 1.982693], [7.844067, 4.241491, 2.915309], [0.383793, 2.229931, 4.118126], [8.274011, 0.286982, 13.33441], [8.685376, 3.235382, 12.137458], [7.016051, 1.244146, 11.22516], [0.720184, 4.254816, 10.210482], [8.593812, 2.246792, 9.211247], [7.019753, 0.272378, 8.24191], [0.716609, 3.245737, 7.229242], [8.573413, 1.270105, 6.218048], [8.686583, 4.264896, 5.300607], [-0.028405, 8.211808, 14.534369], [1.653182, 6.214666, 15.432926], [1.641592, 9.224028, 16.458529], [0.075233, 7.212268, 17.450533], [7.942913, 5.22734, 18.436196], [1.653518, 8.215533, 0.992606], [0.076501, 6.233054, 1.996925], [-0.032952, 9.213831, 2.899177], [1.969638, 7.193503, 4.11496], [0.391294, 5.25926, 13.334976], [0.816899, 8.218315, 12.142693], [8.5931, 6.224055, 11.219467], [2.296181, 9.233324, 10.218808], [0.716968, 7.22929, 9.212565], [8.590244, 5.256215, 8.231907], [2.287154, 8.22776, 7.227659], [0.709752, 6.26024, 6.223713], [0.810343, 9.245318, 5.296689]]}}, {"cell": "Σ5(310) tilt boundary with one Ga", "site": "in place of one Mo, 0.1 Å from site 1, 14 neighbours at 2.62–3.34 Å and the next at 4.11", "energy_from_the_grain_eV": -0.216, "k_mesh": [4, 3, 2], "energy_eV": -535301.7442457847, "stress_GPa": [[3.4147, -0.0, -0.0643], [-0.0, 2.1051, -0.0], [-0.0643, -0.0, 0.406]], "total_site_moment_bohr_magnetons": 0.0, "start_made_by": "relaxation in the learned potential PET-OMat", "start_angstrom": {"symbols": ["Mo", "Mo", "Mo", "Mo", "Mo", "Mo", "Mo", "Mo", "Mo", "Mo", "Mo", "Mo", "Mo", "Mo", "Mo", "Mo", "Mo", "Mo", "Mo", "Mo", "Mo", "Mo", "Mo", "Mo", "Mo", "Mo", "Mo", "Mo", "Mo", "Mo", "Mo", "Mo", "Mo", "Mo", "Mo", "Mo", "Mo", "Mo", "Mo", "Mo", "Mo", "Mo", "Mo", "Mo", "Ga", "Mo", "Mo", "Mo", "Mo", "Mo", "Mo", "Mo", "Mo", "Mo", "Mo", "Mo", "Mo", "Mo", "Mo", "Mo", "Mo", "Mo", "Mo", "Mo", "Mo", "Mo", "Mo", "Mo", "Mo", "Mo", "Mo", "Mo", "Mo", "Mo", "Mo", "Mo", "Mo", "Mo", "Mo", "Mo", "Mo", "Mo", "Mo", "Mo", "Mo", "Mo", "Mo", "Mo", "Mo", "Mo", "Mo", "Mo", "Mo", "Mo", "Mo", "Mo", "Mo", "Mo", "Mo", "Mo", "Mo", "Mo", "Mo", "Mo", "Mo", "Mo", "Mo", "Mo"], "cell": [[9.4533, 0.0, 0.0], [0.0, 9.964653, 0.0], [0.0, 0.0, 18.447028]], "positions": [[1.543556, 3.235498, 14.531089], [3.212804, 1.239347, 15.451498], [3.206106, 4.252185, 16.455172], [1.632913, 2.243739, 17.462716], [0.06513, 0.25981, 18.431459], [3.200689, 3.238963, 0.9845], [1.627226, 1.266592, 2.001671], [1.538195, 4.248695, 2.917152], [3.555984, 2.230589, 4.108955], [1.968191, 0.287234, 13.334998], [2.392827, 3.235498, 12.138906], [0.723578, 1.239347, 11.218496], [3.880838, 4.251263, 10.21106], [2.303471, 2.243739, 9.207279], [0.725771, 0.262929, 8.22875], [3.887871, 3.240011, 7.231359], [2.309157, 1.266592, 6.221295], [2.398188, 4.248695, 5.305815], [3.119304, 8.218287, 14.532262], [4.788616, 6.223533, 15.448554], [4.783964, 9.231817, 16.458661], [3.209896, 7.225704, 17.46198], [1.632303, 5.24479, 18.439701], [4.785341, 8.214878, 0.993058], [3.216332, 6.239821, 2.002505], [3.112937, 9.231503, 2.917804], [5.121083, 7.205614, 4.113496], [3.542895, 5.270245, 13.333989], [3.966232, 8.217061, 12.13636], [2.298376, 6.221862, 11.218228], [5.455198, 9.232114, 10.210739], [3.876636, 7.225341, 9.205345], [2.304081, 5.24479, 8.230295], [5.457435, 8.21696, 7.230468], [3.876126, 6.245294, 6.217757], [3.977985, 9.240919, 5.309007], [4.692877, 3.236471, 14.527295], [6.364902, 1.241205, 15.446037], [6.358613, 4.250261, 16.458901], [4.783447, 2.245853, 17.444619], [3.210613, 0.262929, 18.441245], [6.347212, 3.243978, 0.97304], [4.762585, 1.264175, 1.96101], [4.69104, 4.25767, 2.915621], [6.694841, 2.088065, 4.111484], [5.118321, 0.284406, 13.333863], [5.543856, 3.23731, 12.141111], [3.873681, 1.239643, 11.219363], [7.031068, 4.250261, 10.211094], [5.452008, 2.244746, 9.220541], [3.871254, 0.25981, 8.238536], [7.042469, 3.243978, 7.249926], [5.453343, 1.267283, 6.26915], [5.567941, 4.23991, 5.304977], [6.271243, 8.2174, 14.530789], [7.940753, 6.223266, 15.452271], [7.934484, 9.232114, 16.459255], [6.362588, 7.225403, 17.459622], [4.782872, 5.248926, 18.428994], [7.932246, 8.21696, 0.992498], [6.367064, 6.245996, 2.001441], [6.262605, 9.245258, 2.910715], [8.2686, 7.205614, 4.109471], [6.694841, 5.271414, 13.334998], [7.118441, 8.2174, 12.139207], [5.448929, 6.223266, 11.217723], [8.605718, 9.231817, 10.211333], [7.027096, 7.225403, 9.210373], [5.452471, 5.245229, 8.23133], [8.604341, 8.214878, 7.229908], [7.022618, 6.245996, 6.221525], [7.127079, 9.245258, 5.312252], [7.845827, 3.23731, 14.528885], [0.062702, 1.239643, 15.450632], [0.055544, 4.251263, 16.458935], [7.937676, 2.244746, 17.449455], [6.362836, 0.26545, 18.427834], [0.048511, 3.240011, 0.991607], [7.93634, 1.267283, 1.953816], [7.821742, 4.23991, 2.917991], [0.380399, 2.230589, 4.114012], [8.271361, 0.284406, 13.336132], [8.696806, 3.236471, 12.142701], [7.024781, 1.241205, 11.223957], [0.730275, 4.252185, 10.214822], [8.606236, 2.245853, 9.225377], [7.026848, 0.26545, 8.242162], [0.735693, 3.238963, 7.238467], [8.627097, 1.264175, 6.261956], [8.698644, 4.25767, 5.307347], [-0.029848, 8.217061, 14.533635], [1.638006, 6.221862, 15.451766], [1.63276, 9.230197, 16.450891], [0.059747, 7.225341, 17.464651], [7.937213, 5.245229, 18.438666], [1.631089, 8.225303, 0.989999], [0.060256, 6.245294, 2.00521], [-0.041602, 9.240919, 2.91396], [1.968191, 7.20069, 4.111484], [0.393487, 5.270245, 13.336006], [0.817079, 8.218287, 12.137733], [8.601066, 6.223533, 11.221441], [2.303622, 9.230197, 10.219104], [0.726488, 7.225704, 9.208015], [8.606811, 5.248926, 8.241002], [2.305293, 8.225303, 7.232968], [0.720051, 6.239821, 6.220461], [0.823447, 9.231503, 5.305163]]}, "relaxed_by_dft_angstrom": {"symbols": ["Mo", "Mo", "Mo", "Mo", "Mo", "Mo", "Mo", "Mo", "Mo", "Mo", "Mo", "Mo", "Mo", "Mo", "Mo", "Mo", "Mo", "Mo", "Mo", "Mo", "Mo", "Mo", "Mo", "Mo", "Mo", "Mo", "Mo", "Mo", "Mo", "Mo", "Mo", "Mo", "Mo", "Mo", "Mo", "Mo", "Mo", "Mo", "Mo", "Mo", "Mo", "Mo", "Mo", "Mo", "Ga", "Mo", "Mo", "Mo", "Mo", "Mo", "Mo", "Mo", "Mo", "Mo", "Mo", "Mo", "Mo", "Mo", "Mo", "Mo", "Mo", "Mo", "Mo", "Mo", "Mo", "Mo", "Mo", "Mo", "Mo", "Mo", "Mo", "Mo", "Mo", "Mo", "Mo", "Mo", "Mo", "Mo", "Mo", "Mo", "Mo", "Mo", "Mo", "Mo", "Mo", "Mo", "Mo", "Mo", "Mo", "Mo", "Mo", "Mo", "Mo", "Mo", "Mo", "Mo", "Mo", "Mo", "Mo", "Mo", "Mo", "Mo", "Mo", "Mo", "Mo", "Mo", "Mo", "Mo"], "cell": [[9.4533, 0.0, 0.0], [0.0, 9.964653, 0.0], [0.0, 0.0, 18.447028]], "positions": [[1.541899, 3.233701, 14.527663], [3.214816, 1.235348, 15.453902], [3.203005, 4.249961, 16.455318], [1.631123, 2.24088, 17.459132], [0.065119, 0.257939, 18.425589], [3.193746, 3.241769, 0.984001], [1.637024, 1.269869, 2.008348], [1.530317, 4.25293, 2.916501], [3.555002, 2.24037, 4.106716], [1.968191, 0.28893, 13.334997], [2.394484, 3.233701, 12.142332], [0.721566, 1.235348, 11.216093], [3.882428, 4.248055, 10.211907], [2.305259, 2.24088, 9.210863], [0.7274, 0.261219, 8.229928], [3.892576, 3.228928, 7.227143], [2.299359, 1.269869, 6.214619], [2.406065, 4.25293, 5.306466], [3.114054, 8.216807, 14.530012], [4.790785, 6.220043, 15.451107], [4.781066, 9.228933, 16.457889], [3.207407, 7.226233, 17.462083], [1.627773, 5.242625, 18.439196], [4.78389, 8.216018, 0.996585], [3.221336, 6.240645, 1.998291], [3.119892, 9.233632, 2.92268], [5.110667, 7.211202, 4.105445], [3.544567, 5.270092, 13.33492], [3.972244, 8.21708, 12.140728], [2.298369, 6.218371, 11.21897], [5.460162, 9.230954, 10.213728], [3.880586, 7.222186, 9.209183], [2.308609, 5.242625, 8.230799], [5.458934, 8.219834, 7.229302], [3.876693, 6.244759, 6.227981], [3.968756, 9.243067, 5.312718], [4.691808, 3.238337, 14.525511], [6.365817, 1.239994, 15.446814], [6.356686, 4.247927, 16.462507], [4.781725, 2.244508, 17.447071], [3.208982, 0.261219, 18.440067], [6.341543, 3.240656, 0.989599], [4.773511, 1.275078, 1.961603], [4.684733, 4.258219, 2.915639], [6.694841, 2.105984, 4.111483], [5.118157, 0.288194, 13.334564], [5.546973, 3.23846, 12.142626], [3.871476, 1.238986, 11.217934], [7.032996, 4.247927, 10.207488], [5.454757, 2.242229, 9.218998], [3.871263, 0.257939, 8.244406], [7.04814, 3.240656, 7.233368], [5.449316, 1.258553, 6.259686], [5.558346, 4.238117, 5.302834], [6.266363, 8.218153, 14.528757], [7.941508, 6.222415, 15.454114], [7.929521, 9.230954, 16.456267], [6.359307, 7.224438, 17.46052], [4.778707, 5.250372, 18.43082], [7.930748, 8.219834, 0.993665], [6.372732, 6.247278, 2.0075], [6.263425, 9.253304, 2.919316], [8.279015, 7.211202, 4.117521], [6.694841, 5.271762, 13.334997], [7.12332, 8.218153, 12.141237], [5.448175, 6.222415, 11.215881], [8.608617, 9.228933, 10.212106], [7.030376, 7.224438, 9.209475], [5.456936, 5.245251, 8.230877], [8.605793, 8.216018, 7.226382], [7.016951, 6.247278, 6.215467], [7.126258, 9.253304, 5.303651], [7.84271, 3.23846, 14.527369], [0.064907, 1.238986, 15.452061], [0.053955, 4.248055, 16.458088], [7.934926, 2.242229, 17.450997], [6.364848, 0.261891, 18.426458], [0.043807, 3.228928, 0.995824], [7.940367, 1.258553, 1.963281], [7.831337, 4.238117, 2.920133], [0.381381, 2.24037, 4.116251], [8.271526, 0.288194, 13.335431], [8.697875, 3.238337, 12.144484], [7.023866, 1.239994, 11.223181], [0.733378, 4.249961, 10.214677], [8.607958, 2.244508, 9.222924], [7.024835, 0.261891, 8.243537], [0.742636, 3.241769, 7.238965], [8.616172, 1.275078, 6.261364], [8.70495, 4.258219, 5.307328], [-0.035861, 8.21708, 14.529267], [1.638014, 6.218371, 15.451025], [1.627758, 9.2292, 16.451585], [0.055797, 7.222186, 17.460812], [7.932746, 5.245251, 18.439118], [1.628208, 8.225766, 0.99274], [0.059689, 6.244759, 1.994986], [-0.032374, 9.243067, 2.910249], [1.968191, 7.200585, 4.111483], [0.391816, 5.270092, 13.335075], [0.822329, 8.216807, 12.139983], [8.598898, 6.220043, 11.218888], [2.308625, 9.2292, 10.21841], [0.728975, 7.226233, 9.207912], [8.610976, 5.250372, 8.239175], [2.308175, 8.225766, 7.230227], [0.715047, 6.240645, 6.224676], [0.816491, 9.233632, 5.300287]]}}, {"cell": "Σ5(310) tilt boundary with one Ga", "site": "in place of one Mo, 0.1 Å from site 3, 13 neighbours at 2.69–3.16 Å and the next at 4.05", "energy_from_the_grain_eV": -0.103, "k_mesh": [4, 3, 2], "energy_eV": -535301.6310186777, "stress_GPa": [[3.5556, -0.0803, 0.0036], [-0.0803, 2.1887, 0.0751], [0.0036, 0.0751, 0.4169]], "total_site_moment_bohr_magnetons": 0.0, "start_made_by": "relaxation in the learned potential PET-OMat", "start_angstrom": {"symbols": ["Mo", "Mo", "Mo", "Mo", "Mo", "Mo", "Mo", "Mo", "Mo", "Mo", "Mo", "Mo", "Mo", "Mo", "Mo", "Mo", "Mo", "Mo", "Mo", "Mo", "Mo", "Mo", "Mo", "Mo", "Mo", "Mo", "Mo", "Mo", "Mo", "Mo", "Mo", "Mo", "Mo", "Mo", "Mo", "Mo", "Mo", "Mo", "Mo", "Mo", "Mo", "Mo", "Ga", "Mo", "Mo", "Mo", "Mo", "Mo", "Mo", "Mo", "Mo", "Mo", "Mo", "Mo", "Mo", "Mo", "Mo", "Mo", "Mo", "Mo", "Mo", "Mo", "Mo", "Mo", "Mo", "Mo", "Mo", "Mo", "Mo", "Mo", "Mo", "Mo", "Mo", "Mo", "Mo", "Mo", "Mo", "Mo", "Mo", "Mo", "Mo", "Mo", "Mo", "Mo", "Mo", "Mo", "Mo", "Mo", "Mo", "Mo", "Mo", "Mo", "Mo", "Mo", "Mo", "Mo", "Mo", "Mo", "Mo", "Mo", "Mo", "Mo", "Mo", "Mo", "Mo", "Mo", "Mo", "Mo"], "cell": [[9.4533, 0.0, 0.0], [0.0, 9.964653, 0.0], [0.0, 0.0, 18.447028]], "positions": [[1.548699, 3.237906, 14.531511], [3.216824, 1.244118, 15.445852], [3.212812, 4.255111, 16.453767], [1.639279, 2.247187, 17.456532], [0.060185, 0.269035, 18.436791], [3.198655, 3.262931, 0.971438], [1.658278, 1.265981, 1.992271], [1.547053, 4.251475, 2.91163], [3.5344, 2.192338, 4.162895], [1.968289, 0.283318, 13.339956], [2.390311, 3.230144, 12.139651], [0.718747, 1.236756, 11.219846], [3.876251, 4.244604, 10.214154], [2.297043, 2.237138, 9.210152], [0.718981, 0.256742, 8.236648], [3.877505, 3.231341, 7.233075], [2.295183, 1.261747, 6.224955], [2.398537, 4.23099, 5.297416], [3.123348, 8.218602, 14.533565], [4.790719, 6.224772, 15.449351], [4.787531, 9.236242, 16.456958], [3.217211, 7.224433, 17.46213], [1.63748, 5.250818, 18.43588], [4.781488, 8.248028, 0.996967], [3.226825, 6.243642, 2.008116], [3.100139, 9.231432, 2.926003], [5.112935, 7.187956, 4.101812], [3.545075, 5.264692, 13.335154], [3.964273, 8.214467, 12.139237], [2.295243, 6.217444, 11.220093], [5.450992, 9.228377, 10.212788], [3.872158, 7.219553, 9.212373], [2.298386, 5.23779, 8.233192], [5.451975, 8.214411, 7.234743], [3.871132, 6.238025, 6.230319], [3.959799, 9.213336, 5.315566], [4.702776, 3.231376, 14.548755], [6.367001, 1.243541, 15.446944], [6.363166, 4.256759, 16.448663], [4.791665, 2.23443, 17.495823], [3.196746, 0.253408, 18.416373], [6.39212, 3.279067, 0.959113], [4.807879, 1.308187, 1.974212], [4.708299, 4.216893, 2.894114], [6.723089, 2.247157, 4.135157], [5.119176, 0.285297, 13.335915], [5.540996, 3.232016, 12.141139], [3.870169, 1.236488, 11.219289], [7.025889, 4.24504, 10.213237], [5.448407, 2.237826, 9.207398], [3.872132, 0.256659, 8.234567], [7.025144, 3.236312, 7.229164], [5.443943, 1.258145, 6.216183], [5.543429, 4.255867, 5.30315], [6.273164, 8.219061, 14.532694], [7.94116, 6.225497, 15.454616], [7.942997, 9.233629, 16.45965], [6.365727, 7.227159, 17.461063], [4.78867, 5.265521, 18.434992], [7.932323, 8.223784, 0.995919], [6.369518, 6.25803, 2.003687], [6.25371, 9.228637, 2.941497], [8.266442, 7.201999, 4.104679], [6.694502, 5.267721, 13.334167], [7.115431, 8.215219, 12.138758], [5.445139, 6.219721, 11.220078], [8.601151, 9.229243, 10.210655], [7.023617, 7.220396, 9.21148], [5.448723, 5.238362, 8.236224], [8.601803, 8.215046, 7.230548], [7.022934, 6.245186, 6.226589], [7.113088, 9.230981, 5.299003], [7.849499, 3.238439, 14.530852], [0.065369, 1.241325, 15.451676], [0.062231, 4.253549, 16.45922], [7.944537, 2.24632, 17.455827], [6.380842, 0.253358, 18.416606], [0.065925, 3.241098, 0.988678], [7.917939, 1.267942, 1.997187], [7.854057, 4.255641, 2.9088], [0.396911, 2.215295, 4.110096], [8.26864, 0.28508, 13.338481], [8.69241, 3.231877, 12.138015], [7.020163, 1.237877, 11.21952], [0.724364, 4.245315, 10.212871], [8.598085, 2.238784, 9.210096], [7.022516, 0.259641, 8.233127], [0.724056, 3.233666, 7.233525], [8.597718, 1.262813, 6.223565], [8.698805, 4.250416, 5.30299], [-0.032097, 8.215598, 14.519699], [1.64002, 6.226061, 15.453065], [1.635644, 9.234903, 16.462562], [0.065822, 7.239553, 17.457733], [7.941319, 5.248663, 18.435496], [1.635391, 8.222596, 0.995291], [0.068957, 6.253706, 1.996796], [-0.03573, 9.245314, 2.912446], [1.964242, 7.194839, 4.111289], [0.392852, 5.266619, 13.335396], [0.813544, 8.213197, 12.13775], [8.596208, 6.219481, 11.219549], [2.300285, 9.228072, 10.212196], [0.720874, 7.22048, 9.211318], [8.599836, 5.240251, 8.233383], [2.295821, 8.213201, 7.234583], [0.720203, 6.24411, 6.23077], [0.810647, 9.231175, 5.30338]]}, "relaxed_by_dft_angstrom": {"symbols": ["Mo", "Mo", "Mo", "Mo", "Mo", "Mo", "Mo", "Mo", "Mo", "Mo", "Mo", "Mo", "Mo", "Mo", "Mo", "Mo", "Mo", "Mo", "Mo", "Mo", "Mo", "Mo", "Mo", "Mo", "Mo", "Mo", "Mo", "Mo", "Mo", "Mo", "Mo", "Mo", "Mo", "Mo", "Mo", "Mo", "Mo", "Mo", "Mo", "Mo", "Mo", "Mo", "Ga", "Mo", "Mo", "Mo", "Mo", "Mo", "Mo", "Mo", "Mo", "Mo", "Mo", "Mo", "Mo", "Mo", "Mo", "Mo", "Mo", "Mo", "Mo", "Mo", "Mo", "Mo", "Mo", "Mo", "Mo", "Mo", "Mo", "Mo", "Mo", "Mo", "Mo", "Mo", "Mo", "Mo", "Mo", "Mo", "Mo", "Mo", "Mo", "Mo", "Mo", "Mo", "Mo", "Mo", "Mo", "Mo", "Mo", "Mo", "Mo", "Mo", "Mo", "Mo", "Mo", "Mo", "Mo", "Mo", "Mo", "Mo", "Mo", "Mo", "Mo", "Mo", "Mo", "Mo", "Mo", "Mo"], "cell": [[9.4533, 0.0, 0.0], [0.0, 9.964653, 0.0], [0.0, 0.0, 18.447028]], "positions": [[1.548019, 3.241447, 14.532518], [3.217744, 1.243879, 15.441064], [3.212916, 4.255232, 16.449673], [1.63275, 2.249803, 17.449348], [0.062535, 0.275982, 18.43933], [3.189492, 3.270333, 0.965534], [1.677911, 1.274665, 1.988263], [1.547478, 4.251031, 2.918299], [3.538823, 2.171114, 4.169253], [1.964427, 0.278866, 13.340437], [2.39039, 3.228688, 12.142407], [0.715848, 1.2351, 11.220853], [3.876159, 4.24225, 10.216015], [2.297846, 2.235567, 9.210772], [0.719017, 0.257093, 8.239503], [3.879137, 3.229587, 7.233029], [2.286142, 1.255686, 6.225895], [2.402202, 4.224231, 5.296794], [3.123583, 8.21351, 14.532837], [4.790744, 6.223054, 15.451886], [4.786436, 9.232049, 16.451784], [3.219911, 7.227103, 17.465477], [1.634668, 5.25495, 18.433848], [4.778668, 8.258044, 1.000306], [3.233321, 6.24188, 2.016117], [3.118909, 9.249399, 2.931348], [5.119421, 7.191517, 4.103113], [3.544208, 5.264301, 13.332347], [3.963225, 8.215499, 12.141145], [2.291508, 6.214689, 11.219056], [5.450835, 9.227232, 10.213596], [3.871236, 7.216847, 9.211807], [2.297705, 5.234932, 8.231219], [5.451814, 8.212748, 7.239128], [3.869594, 6.239656, 6.226655], [3.952119, 9.205078, 5.323737], [4.698987, 3.230926, 14.544798], [6.368005, 1.245922, 15.440929], [6.361095, 4.258305, 16.444432], [4.793633, 2.236129, 17.487939], [3.189032, 0.254348, 18.407544], [6.386886, 3.283604, 0.957727], [4.812863, 1.308022, 1.951018], [4.726486, 4.194388, 2.893546], [6.715261, 2.244074, 4.136995], [5.115248, 0.281224, 13.336282], [5.542364, 3.231257, 12.141372], [3.867823, 1.234013, 11.220311], [7.026082, 4.243664, 10.215231], [5.448019, 2.237669, 9.206129], [3.871554, 0.257416, 8.235756], [7.027458, 3.237878, 7.230626], [5.436444, 1.255452, 6.211844], [5.538569, 4.26283, 5.305695], [6.269638, 8.218341, 14.531774], [7.939702, 6.225639, 15.458131], [7.942252, 9.232712, 16.456768], [6.367873, 7.226169, 17.462169], [4.789996, 5.270216, 18.439835], [7.93846, 8.219466, 0.99936], [6.371241, 6.261956, 2.00071], [6.266801, 9.233932, 2.944441], [8.259692, 7.207285, 4.105205], [6.693019, 5.269256, 13.331772], [7.116787, 8.218043, 12.143022], [5.441899, 6.219128, 11.220685], [8.599429, 9.228803, 10.213563], [7.023655, 7.220617, 9.213761], [5.449725, 5.23926, 8.236827], [8.600229, 8.211209, 7.235767], [7.021438, 6.245829, 6.227827], [7.109043, 9.237106, 5.303573], [7.847042, 3.241396, 14.532318], [0.067796, 1.241512, 15.453136], [0.059736, 4.256855, 16.458381], [7.946559, 2.246244, 17.450126], [6.389569, 0.255329, 18.407886], [0.064849, 3.242435, 0.989671], [7.917592, 1.269724, 1.997496], [7.855748, 4.258502, 2.914548], [0.39547, 2.208919, 4.107193], [8.262658, 0.290165, 13.342588], [8.69214, 3.231673, 12.140113], [7.017678, 1.235966, 11.218171], [0.724113, 4.244715, 10.215669], [8.598071, 2.239246, 9.212535], [7.022483, 0.260418, 8.233803], [0.726609, 3.234771, 7.234619], [8.592179, 1.265743, 6.229801], [8.709833, 4.244693, 5.298572], [-0.033089, 8.212451, 14.51523], [1.639954, 6.225446, 15.454606], [1.631108, 9.236111, 16.454075], [0.06973, 7.24449, 17.458959], [7.942568, 5.248785, 18.433438], [1.639363, 8.22257, 1.000589], [0.073442, 6.253594, 1.99636], [-0.025574, 9.245922, 2.913261], [1.962583, 7.204536, 4.109873], [0.391863, 5.26783, 13.331885], [0.811931, 8.211433, 12.140432], [8.5921, 6.218201, 11.219252], [2.299048, 9.226431, 10.21223], [0.719191, 7.219203, 9.211579], [8.599732, 5.239771, 8.233765], [2.294104, 8.211329, 7.236387], [0.721543, 6.241125, 6.226975], [0.80062, 9.226129, 5.308838]]}}, {"cell": "clean Σ5(210) tilt boundary", "k_mesh": [4, 5, 2], "energy_eV": -417259.3642981963, "stress_GPa": [[2.1112, -0.0, -0.0], [-0.0, 2.8849, 0.6803], [-0.0, 0.6803, 0.0646]], "total_site_moment_bohr_magnetons": 0.0, "start_made_by": "relaxation in the learned potential PET-OMat", "start_angstrom": {"symbols": ["Mo", "Mo", "Mo", "Mo", "Mo", "Mo", "Mo", "Mo", "Mo", "Mo", "Mo", "Mo", "Mo", "Mo", "Mo", "Mo", "Mo", "Mo", "Mo", "Mo", "Mo", "Mo", "Mo", "Mo", "Mo", "Mo", "Mo", "Mo", "Mo", "Mo", "Mo", "Mo", "Mo", "Mo", "Mo", "Mo", "Mo", "Mo", "Mo", "Mo", "Mo", "Mo", "Mo", "Mo", "Mo", "Mo", "Mo", "Mo", "Mo", "Mo", "Mo", "Mo", "Mo", "Mo", "Mo", "Mo", "Mo", "Mo", "Mo", "Mo", "Mo", "Mo", "Mo", "Mo", "Mo", "Mo", "Mo", "Mo", "Mo", "Mo", "Mo", "Mo", "Mo", "Mo", "Mo", "Mo", "Mo", "Mo", "Mo", "Mo", "Mo", "Mo", "Mo", "Mo"], "cell": [[9.4533, 0.0, 0.0], [0.0, 7.046074, -0.0], [0.0, -3.053299, 20.233088]], "positions": [[2.997783, 3.640136, 15.778866], [1.420515, 1.489416, 16.31053], [2.972782, -0.55738, 17.06934], [1.408091, 4.330616, 17.81642], [2.986838, 2.212335, 18.487894], [1.411616, 0.116367, 19.184777], [2.984653, -1.9943, 19.892651], [1.409103, 5.977842, 0.371061], [2.987166, 3.867176, 1.078935], [1.411288, 1.771207, 1.775817], [2.983641, -0.347074, 2.447291], [1.397232, 4.540922, 3.194372], [2.996065, 2.494126, 3.953182], [1.422233, 0.343406, 4.484846], [1.345103, -1.209489, 15.034734], [1.476311, 3.193314, 13.77445], [9.368434, 0.974636, 13.608447], [1.586668, -1.137845, 12.573951], [9.403434, 3.758377, 11.776877], [1.529087, 1.619054, 11.233586], [9.423526, -0.430827, 10.546249], [1.545776, 4.414369, 9.717463], [9.406837, 2.364488, 9.030125], [1.525684, 0.225165, 8.486834], [0.011118, 5.121387, 7.689761], [1.490684, 3.008906, 6.655264], [9.354061, 0.790228, 6.489261], [2.920653, 5.193031, 5.228978], [6.148883, 3.640136, 15.778866], [4.571615, 1.489416, 16.31053], [6.123882, -0.55738, 17.06934], [4.559191, 4.330616, 17.81642], [6.137938, 2.212335, 18.487894], [4.562716, 0.116367, 19.184777], [6.135753, -1.9943, 19.892651], [4.560203, 5.977842, 0.371061], [6.138266, 3.867176, 1.078935], [4.562388, 1.771207, 1.775817], [6.134741, -0.347074, 2.447291], [4.548332, 4.540922, 3.194372], [6.147165, 2.494126, 3.953182], [4.573333, 0.343406, 4.484846], [4.496203, -1.209489, 15.034734], [4.627411, 3.193314, 13.77445], [3.066234, 0.974636, 13.608447], [4.737768, -1.137845, 12.573951], [3.101234, 3.758377, 11.776877], [4.680187, 1.619054, 11.233586], [3.121326, -0.430827, 10.546249], [4.696876, 4.414369, 9.717463], [3.104637, 2.364488, 9.030125], [4.676784, 0.225165, 8.486834], [3.162218, 5.121387, 7.689761], [4.641784, 3.008906, 6.655264], [3.051861, 0.790228, 6.489261], [6.071753, 5.193031, 5.228978], [9.299983, 3.640136, 15.778866], [7.722715, 1.489416, 16.31053], [9.274982, -0.55738, 17.06934], [7.710291, 4.330616, 17.81642], [9.289038, 2.212335, 18.487894], [7.713816, 0.116367, 19.184777], [9.286853, -1.9943, 19.892651], [7.711303, 5.977842, 0.371061], [9.289366, 3.867176, 1.078935], [7.713488, 1.771207, 1.775817], [9.285841, -0.347074, 2.447291], [7.699432, 4.540922, 3.194372], [9.298265, 2.494126, 3.953182], [7.724433, 0.343406, 4.484846], [7.647303, -1.209489, 15.034734], [7.778511, 3.193314, 13.77445], [6.217334, 0.974636, 13.608447], [7.888868, -1.137845, 12.573951], [6.252334, 3.758377, 11.776877], [7.831287, 1.619054, 11.233586], [6.272426, -0.430827, 10.546249], [7.847976, 4.414369, 9.717463], [6.255737, 2.364488, 9.030125], [7.827884, 0.225165, 8.486834], [6.313318, 5.121387, 7.689761], [7.792884, 3.008906, 6.655264], [6.202961, 0.790228, 6.489261], [9.222853, 5.193031, 5.228978]]}, "relaxed_by_dft_angstrom": {"symbols": ["Mo", "Mo", "Mo", "Mo", "Mo", "Mo", "Mo", "Mo", "Mo", "Mo", "Mo", "Mo", "Mo", "Mo", "Mo", "Mo", "Mo", "Mo", "Mo", "Mo", "Mo", "Mo", "Mo", "Mo", "Mo", "Mo", "Mo", "Mo", "Mo", "Mo", "Mo", "Mo", "Mo", "Mo", "Mo", "Mo", "Mo", "Mo", "Mo", "Mo", "Mo", "Mo", "Mo", "Mo", "Mo", "Mo", "Mo", "Mo", "Mo", "Mo", "Mo", "Mo", "Mo", "Mo", "Mo", "Mo", "Mo", "Mo", "Mo", "Mo", "Mo", "Mo", "Mo", "Mo", "Mo", "Mo", "Mo", "Mo", "Mo", "Mo", "Mo", "Mo", "Mo", "Mo", "Mo", "Mo", "Mo", "Mo", "Mo", "Mo", "Mo", "Mo", "Mo", "Mo"], "cell": [[9.4533, 0.0, 0.0], [0.0, 7.046074, 0.0], [0.0, -3.053299, 20.233088]], "positions": [[2.954539, 3.603822, 15.80185], [1.395892, 1.450351, 16.31299], [2.915157, -0.58458, 17.067866], [1.364966, 4.325785, 17.814678], [2.950247, 2.198098, 18.488725], [1.375812, 0.106427, 19.184645], [2.944017, -1.994581, 19.902513], [1.368467, 5.978123, 0.361198], [2.951362, 3.877115, 1.079066], [1.374697, 1.785444, 1.774987], [2.940516, -0.342243, 2.449033], [1.339607, 4.568123, 3.195846], [2.971442, 2.533191, 3.950722], [1.378989, 0.37972, 4.461862], [1.226199, -1.214053, 15.004457], [1.498674, 3.257589, 13.785637], [9.393061, 1.011698, 13.588055], [1.709827, -1.13447, 12.574357], [9.481789, 3.753177, 11.771745], [1.596245, 1.622353, 11.228971], [9.508416, -0.436899, 10.548384], [1.630666, 4.420441, 9.715327], [9.473995, 2.361189, 9.034741], [1.604039, 0.230365, 8.491966], [0.134277, 5.118012, 7.689355], [1.515311, 2.971844, 6.675657], [9.376424, 0.725953, 6.478075], [2.801749, 5.197595, 5.259254], [6.105639, 3.603822, 15.80185], [4.546992, 1.450351, 16.31299], [6.066257, -0.58458, 17.067866], [4.516066, 4.325785, 17.814678], [6.101347, 2.198098, 18.488725], [4.526912, 0.106427, 19.184645], [6.095117, -1.994581, 19.902513], [4.519567, 5.978123, 0.361198], [6.102462, 3.877115, 1.079066], [4.525797, 1.785444, 1.774987], [6.091616, -0.342243, 2.449033], [4.490707, 4.568123, 3.195846], [6.122542, 2.533191, 3.950722], [4.530089, 0.37972, 4.461862], [4.377299, -1.214053, 15.004457], [4.649774, 3.257589, 13.785637], [3.090861, 1.011698, 13.588055], [4.860927, -1.13447, 12.574357], [3.179589, 3.753177, 11.771745], [4.747345, 1.622353, 11.228971], [3.206216, -0.436899, 10.548384], [4.781766, 4.420441, 9.715327], [3.171795, 2.361189, 9.034741], [4.755139, 0.230365, 8.491966], [3.285377, 5.118012, 7.689355], [4.666411, 2.971844, 6.675657], [3.074224, 0.725953, 6.478075], [5.952849, 5.197595, 5.259254], [9.256739, 3.603822, 15.80185], [7.698092, 1.450351, 16.31299], [9.217357, -0.58458, 17.067866], [7.667166, 4.325785, 17.814678], [9.252447, 2.198098, 18.488725], [7.678012, 0.106427, 19.184645], [9.246217, -1.994581, 19.902513], [7.670667, 5.978123, 0.361198], [9.253562, 3.877115, 1.079066], [7.676897, 1.785444, 1.774987], [9.242716, -0.342243, 2.449033], [7.641807, 4.568123, 3.195846], [9.273642, 2.533191, 3.950722], [7.681189, 0.37972, 4.461862], [7.528399, -1.214053, 15.004457], [7.800874, 3.257589, 13.785637], [6.241961, 1.011698, 13.588055], [8.012027, -1.13447, 12.574357], [6.330689, 3.753177, 11.771745], [7.898445, 1.622353, 11.228971], [6.357316, -0.436899, 10.548384], [7.932866, 4.420441, 9.715327], [6.322895, 2.361189, 9.034741], [7.906239, 0.230365, 8.491966], [6.436477, 5.118012, 7.689355], [7.817511, 2.971844, 6.675657], [6.225324, 0.725953, 6.478075], [9.103949, 5.197595, 5.259254]]}}, {"cell": "Σ5(210) tilt boundary with one Ga", "site": "in place of one Mo, 0.2 Å from site 1, 12 neighbours at 2.55–3.21 Å and the next at 4.19", "energy_from_the_grain_eV": -0.856, "k_mesh": [4, 5, 2], "energy_eV": -416083.03818569175, "stress_GPa": [[2.0954, 0.0337, -0.1096], [0.0337, 3.0399, 0.308], [-0.1096, 0.308, 0.7595]], "total_site_moment_bohr_magnetons": 0.0, "start_made_by": "relaxation in the learned potential PET-OMat", "start_angstrom": {"symbols": ["Mo", "Mo", "Mo", "Mo", "Mo", "Mo", "Mo", "Mo", "Mo", "Mo", "Mo", "Mo", "Mo", "Mo", "Mo", "Mo", "Mo", "Mo", "Mo", "Mo", "Mo", "Mo", "Mo", "Mo", "Mo", "Mo", "Ga", "Mo", "Mo", "Mo", "Mo", "Mo", "Mo", "Mo", "Mo", "Mo", "Mo", "Mo", "Mo", "Mo", "Mo", "Mo", "Mo", "Mo", "Mo", "Mo", "Mo", "Mo", "Mo", "Mo", "Mo", "Mo", "Mo", "Mo", "Mo", "Mo", "Mo", "Mo", "Mo", "Mo", "Mo", "Mo", "Mo", "Mo", "Mo", "Mo", "Mo", "Mo", "Mo", "Mo", "Mo", "Mo", "Mo", "Mo", "Mo", "Mo", "Mo", "Mo", "Mo", "Mo", "Mo", "Mo", "Mo", "Mo"], "cell": [[9.4533, 0.0, 0.0], [0.0, 7.046074, 0.0], [0.0, -3.053299, 20.233088]], "positions": [[2.94746, 3.578676, 15.818737], [1.388101, 1.424004, 16.31775], [2.895693, -0.615594, 17.088169], [1.350335, 4.297778, 17.830516], [2.936491, 2.16836, 18.501934], [1.35995, 0.077803, 19.199366], [2.925588, -2.027163, 19.922846], [1.348196, 5.944664, 0.383728], [2.930397, 3.84754, 1.090592], [1.357073, 1.750291, 1.793937], [2.919012, -0.377625, 2.464544], [1.312282, 4.537684, 3.227564], [2.943844, 2.498122, 3.949446], [1.374524, 0.348229, 4.491538], [1.194872, -1.217034, 15.001489], [1.512829, 3.276676, 13.789928], [9.416144, 1.029012, 13.572846], [1.749144, -1.111737, 12.575278], [9.515078, 3.764196, 11.753863], [1.626012, 1.64756, 11.223293], [9.547985, -0.400135, 10.53937], [1.668815, 4.450591, 9.71428], [9.506257, 2.392075, 8.956151], [1.646824, 0.280635, 8.49225], [0.210389, 5.190446, 7.719706], [1.536727, 3.06842, 6.66451], [9.358284, 0.858533, 6.488538], [2.762578, 5.191236, 5.274151], [6.101769, 3.580353, 15.818659], [4.539938, 1.423379, 16.31827], [6.050859, -0.614863, 17.086334], [4.503103, 4.298558, 17.824903], [6.087796, 2.167696, 18.50113], [4.513, 0.075188, 19.195983], [6.079028, -2.029159, 19.917494], [4.500501, 5.940699, 0.365367], [6.085496, 3.846923, 1.090009], [4.505485, 1.751135, 1.782178], [6.068572, -0.379669, 2.463125], [4.464905, 4.534243, 3.207314], [6.100362, 2.502639, 3.940295], [4.515642, 0.348995, 4.475228], [4.344681, -1.218281, 15.007904], [4.665306, 3.270517, 13.793702], [3.112421, 1.02688, 13.579414], [4.911452, -1.114002, 12.600391], [3.209849, 3.779398, 11.77972], [4.779238, 1.642601, 11.239156], [3.246849, -0.415824, 10.545634], [4.8268, 4.445448, 9.728924], [3.207256, 2.393356, 9.044914], [4.790243, 0.258241, 8.501195], [3.346201, 5.160895, 7.709481], [4.679281, 3.021847, 6.741354], [3.126058, 0.783427, 6.490429], [5.898785, 5.201764, 5.281124], [9.251874, 3.580461, 15.820285], [7.692785, 1.424993, 16.318462], [9.200024, -0.615236, 17.083488], [7.6549, 4.299027, 17.829453], [9.238536, 2.164666, 18.507178], [7.665276, 0.077291, 19.19948], [9.230332, -2.026916, 19.920782], [7.655639, 5.945589, 0.380959], [9.234432, 3.840091, 1.118446], [7.657949, 1.750974, 1.78812], [9.224765, -0.362177, 2.482139], [7.620958, 4.536387, 3.229314], [9.256234, 2.493643, 4.014645], [7.648648, 0.35194, 4.468281], [7.49327, -1.214561, 14.99984], [7.8213, 3.276705, 13.791933], [6.267509, 1.028682, 13.583304], [8.065203, -1.118577, 12.573639], [6.365001, 3.77313, 11.778432], [7.933373, 1.644376, 11.229317], [6.393398, -0.417483, 10.554579], [7.978554, 4.44654, 9.716381], [6.368047, 2.389806, 9.033462], [7.922981, 0.262073, 8.507344], [6.501261, 5.158494, 7.708666], [7.779605, 3.107781, 6.276549], [6.209208, 0.783447, 6.481206], [9.048455, 5.237699, 5.286159]]}, "relaxed_by_dft_angstrom": {"symbols": ["Mo", "Mo", "Mo", "Mo", "Mo", "Mo", "Mo", "Mo", "Mo", "Mo", "Mo", "Mo", "Mo", "Mo", "Mo", "Mo", "Mo", "Mo", "Mo", "Mo", "Mo", "Mo", "Mo", "Mo", "Mo", "Mo", "Ga", "Mo", "Mo", "Mo", "Mo", "Mo", "Mo", "Mo", "Mo", "Mo", "Mo", "Mo", "Mo", "Mo", "Mo", "Mo", "Mo", "Mo", "Mo", "Mo", "Mo", "Mo", "Mo", "Mo", "Mo", "Mo", "Mo", "Mo", "Mo", "Mo", "Mo", "Mo", "Mo", "Mo", "Mo", "Mo", "Mo", "Mo", "Mo", "Mo", "Mo", "Mo", "Mo", "Mo", "Mo", "Mo", "Mo", "Mo", "Mo", "Mo", "Mo", "Mo", "Mo", "Mo", "Mo", "Mo", "Mo", "Mo"], "cell": [[9.4533, 0.0, 0.0], [0.0, 7.046074, 0.0], [0.0, -3.053299, 20.233088]], "positions": [[2.953714, 3.572997, 15.820477], [1.389217, 1.419151, 16.315586], [2.898442, -0.617842, 17.087147], [1.352056, 4.291159, 17.833075], [2.936097, 2.160409, 18.503806], [1.359479, 0.070177, 19.199176], [2.923885, -2.037116, 19.916786], [1.349835, 5.935321, 0.388413], [2.927794, 3.833095, 1.092245], [1.354188, 1.736535, 1.796842], [2.924765, -0.387508, 2.461417], [1.320716, 4.512809, 3.240718], [2.940617, 2.468447, 3.942781], [1.388794, 0.318768, 4.506912], [1.208062, -1.230941, 15.003074], [1.518585, 3.265673, 13.78808], [9.40942, 1.028551, 13.565043], [1.722511, -1.099618, 12.56847], [9.510523, 3.778586, 11.753534], [1.622831, 1.662403, 11.213997], [9.537227, -0.387976, 10.537727], [1.669352, 4.457836, 9.711418], [9.503507, 2.409788, 8.947111], [1.634135, 0.292678, 8.483971], [0.1959, 5.220771, 7.705481], [1.54008, 3.103553, 6.630683], [9.360201, 0.939226, 6.495873], [2.796722, 5.174903, 5.268326], [6.109196, 3.575982, 15.821031], [4.543826, 1.418982, 16.317577], [6.054333, -0.617872, 17.08562], [4.504636, 4.292287, 17.828141], [6.087376, 2.161312, 18.503569], [4.511287, 0.068796, 19.193355], [6.07782, -2.038633, 19.918437], [4.501308, 5.93225, 0.374165], [6.083512, 3.835207, 1.093595], [4.505086, 1.7408, 1.784456], [6.075422, -0.388523, 2.46865], [4.479169, 4.516755, 3.215606], [6.09505, 2.47648, 3.945734], [4.51958, 0.328087, 4.483801], [4.362726, -1.232931, 15.006759], [4.673339, 3.262775, 13.79465], [3.108649, 1.020463, 13.567398], [4.885239, -1.103379, 12.592794], [3.20669, 3.799923, 11.785191], [4.777999, 1.661948, 11.237802], [3.236885, -0.400495, 10.546255], [4.821384, 4.456316, 9.728253], [3.205857, 2.4126, 9.044726], [4.777679, 0.274865, 8.5041], [3.337378, 5.189479, 7.714502], [4.682633, 3.050693, 6.713644], [3.118759, 0.804444, 6.499499], [5.915707, 5.20492, 5.273542], [9.2582, 3.576813, 15.822212], [7.695366, 1.420477, 16.320188], [9.202788, -0.618105, 17.082238], [7.656963, 4.292172, 17.83497], [9.236956, 2.158527, 18.51187], [7.664188, 0.068569, 19.203135], [9.229309, -2.03496, 19.919117], [7.65623, 5.93473, 0.389091], [9.232515, 3.826213, 1.124152], [7.657254, 1.736514, 1.797024], [9.232167, -0.374118, 2.48153], [7.634255, 4.513162, 3.236561], [9.251314, 2.455706, 4.029506], [7.662561, 0.324034, 4.490797], [7.512775, -1.229899, 15.004303], [7.83161, 3.265354, 13.794095], [6.265914, 1.03157, 13.578291], [8.036861, -1.10745, 12.564998], [6.366856, 3.792784, 11.783152], [7.932633, 1.661519, 11.221097], [6.383519, -0.398353, 10.557352], [7.973283, 4.45426, 9.697217], [6.359809, 2.399499, 9.036035], [7.912499, 0.283751, 8.492817], [6.475388, 5.174768, 7.710736], [7.766476, 3.130782, 6.280476], [6.201654, 0.793432, 6.49253], [9.084751, 5.247354, 5.281285]]}}, {"cell": "Σ5(210) tilt boundary with one Ga", "site": "interstitial, 10 neighbours at 2.46–2.92 Å and the next at 3.97", "energy_from_the_grain_eV": -0.651, "k_mesh": [4, 5, 2], "energy_eV": -421050.2943815661, "stress_GPa": [[-1.1057, -0.0765, 1.0166], [-0.0765, 1.1769, 0.6353], [1.0166, 0.6353, -3.2257]], "total_site_moment_bohr_magnetons": 0.0, "start_made_by": "relaxation in the learned potential PET-OMat", "start_angstrom": {"symbols": ["Mo", "Mo", "Mo", "Mo", "Mo", "Mo", "Mo", "Mo", "Mo", "Mo", "Mo", "Mo", "Mo", "Mo", "Mo", "Mo", "Mo", "Mo", "Mo", "Mo", "Mo", "Mo", "Mo", "Mo", "Mo", "Mo", "Mo", "Mo", "Mo", "Mo", "Mo", "Mo", "Mo", "Mo", "Mo", "Mo", "Mo", "Mo", "Mo", "Mo", "Mo", "Mo", "Mo", "Mo", "Mo", "Mo", "Mo", "Mo", "Mo", "Mo", "Mo", "Mo", "Mo", "Mo", "Mo", "Mo", "Mo", "Mo", "Mo", "Mo", "Mo", "Mo", "Mo", "Mo", "Mo", "Mo", "Mo", "Mo", "Mo", "Mo", "Mo", "Mo", "Mo", "Mo", "Mo", "Mo", "Mo", "Mo", "Mo", "Mo", "Mo", "Mo", "Mo", "Mo", "Ga"], "cell": [[9.4533, 0.0, 0.0], [0.0, 7.046074, 0.0], [0.0, -3.053299, 20.233088]], "positions": [[2.984958, 3.708749, 15.775394], [1.424094, 1.540678, 16.327527], [2.968802, -0.485707, 17.037684], [1.409834, 4.430141, 17.788867], [2.9919, 2.31041, 18.460794], [1.413465, 0.209836, 19.14933], [2.989208, -1.882007, 19.863211], [1.407211, 6.10825, 0.293192], [2.994704, 3.978191, 0.992464], [1.413448, 1.907866, 1.732525], [2.987839, -0.212316, 2.384846], [1.419081, 4.713997, 2.982807], [3.006002, 2.680022, 3.968367], [1.436885, 0.518512, 4.393071], [1.314917, -1.174112, 14.997144], [1.465807, 3.1851, 13.813096], [9.360284, 0.903559, 13.534927], [1.607808, -1.255459, 12.564414], [9.419313, 3.635064, 11.811396], [1.530983, 1.490043, 11.275726], [9.428352, -0.549913, 10.590412], [1.560532, 4.280396, 9.789989], [9.399842, 2.228913, 9.083115], [1.542653, 0.100464, 8.506747], [0.060944, 5.000995, 7.869459], [1.516518, 2.856313, 6.812654], [9.367253, 0.695349, 6.473845], [2.91327, 5.153695, 5.224081], [6.139219, 3.703671, 15.783544], [4.581673, 1.545719, 16.330955], [6.124221, -0.488043, 17.052163], [4.562505, 4.432593, 17.779079], [6.147478, 2.306056, 18.478066], [4.575229, 0.211114, 19.145035], [6.142431, -1.883178, 19.885192], [4.571104, 6.11158, 0.294989], [6.168007, 3.98384, 1.046743], [4.574793, 1.908717, 1.731923], [6.134981, -0.244144, 2.425674], [4.528429, 4.714219, 2.984556], [6.157533, 2.669653, 3.938207], [4.540958, 0.519758, 4.392609], [4.486394, -1.162674, 14.969426], [4.634264, 3.203526, 13.811847], [3.048927, 0.955595, 13.976937], [4.729944, -1.254416, 12.545711], [3.110531, 3.603761, 11.812882], [4.678289, 1.485096, 11.291884], [3.123185, -0.566175, 10.560456], [4.683293, 4.276141, 9.790068], [3.104796, 2.207053, 9.074006], [4.684689, 0.100955, 8.507375], [3.161116, 4.992281, 7.72043], [4.598239, 2.857283, 6.818538], [3.057274, 0.534154, 6.462877], [5.387675, 5.101403, 5.317364], [9.285756, 3.697184, 15.795972], [7.73312, 1.539319, 16.33206], [9.269935, -0.488586, 17.060939], [7.710904, 4.421007, 17.810812], [9.290567, 2.302871, 18.48114], [7.719275, 0.21388, 19.167362], [9.287382, -1.882488, 19.885589], [7.716021, 6.091357, 0.365567], [9.271753, 3.982301, 1.049739], [7.719618, 1.924033, 1.753682], [9.292839, -0.243207, 2.425596], [7.699268, 4.706263, 3.338369], [9.310111, 2.668871, 3.940683], [7.715487, 0.551907, 4.350528], [7.636617, -1.176106, 15.010311], [7.796501, 3.188869, 13.817205], [6.21825, 0.955381, 13.979812], [7.886401, -1.252136, 12.573632], [6.270985, 3.614989, 11.817027], [7.828617, 1.496624, 11.277565], [6.271241, -0.548704, 10.589539], [7.847986, 4.297785, 9.793796], [6.259755, 2.226479, 9.086686], [7.841257, 0.12747, 8.52473], [6.258171, 5.001402, 7.874279], [7.782751, 2.92705, 6.685086], [6.200069, 0.695727, 6.47395], [9.893604, 5.097754, 5.31441], [7.760793, -1.352194, 6.075496]]}, "relaxed_by_dft_angstrom": {"symbols": ["Mo", "Mo", "Mo", "Mo", "Mo", "Mo", "Mo", "Mo", "Mo", "Mo", "Mo", "Mo", "Mo", "Mo", "Mo", "Mo", "Mo", "Mo", "Mo", "Mo", "Mo", "Mo", "Mo", "Mo", "Mo", "Mo", "Mo", "Mo", "Mo", "Mo", "Mo", "Mo", "Mo", "Mo", "Mo", "Mo", "Mo", "Mo", "Mo", "Mo", "Mo", "Mo", "Mo", "Mo", "Mo", "Mo", "Mo", "Mo", "Mo", "Mo", "Mo", "Mo", "Mo", "Mo", "Mo", "Mo", "Mo", "Mo", "Mo", "Mo", "Mo", "Mo", "Mo", "Mo", "Mo", "Mo", "Mo", "Mo", "Mo", "Mo", "Mo", "Mo", "Mo", "Mo", "Mo", "Mo", "Mo", "Mo", "Mo", "Mo", "Mo", "Mo", "Mo", "Mo", "Ga"], "cell": [[9.4533, 0.0, 0.0], [0.0, 7.046074, 0.0], [0.0, -3.053299, 20.233088]], "positions": [[2.948003, 3.751063, 15.753487], [1.388576, 1.586186, 16.326224], [2.943326, -0.457459, 17.033291], [1.383989, 4.443847, 17.781631], [2.971739, 2.33123, 18.45541], [1.398584, 0.22526, 19.152424], [2.984749, -1.869329, 19.854309], [1.407229, 6.120039, 0.297428], [2.997754, 3.985161, 0.991594], [1.421084, 1.901363, 1.739985], [3.013557, -0.207075, 2.378954], [1.459665, 4.691025, 2.968362], [3.01691, 2.652403, 3.957717], [1.475627, 0.47163, 4.417362], [1.253765, -1.150024, 15.013484], [1.431758, 3.175077, 13.791836], [9.343023, 0.880682, 13.567577], [1.694878, -1.277334, 12.600865], [9.416482, 3.618063, 11.799833], [1.525092, 1.449968, 11.281333], [9.449119, -0.566745, 10.597461], [1.540659, 4.263243, 9.797195], [9.400999, 2.21153, 9.094669], [1.512603, 0.073672, 8.496424], [-0.016491, 4.995451, 7.863452], [1.530838, 2.887134, 6.824903], [9.37218, 0.756927, 6.473454], [3.044126, 5.197095, 5.179357], [6.106406, 3.748047, 15.765062], [4.543744, 1.593518, 16.329942], [6.093807, -0.460061, 17.052513], [4.536054, 4.445576, 17.775951], [6.126238, 2.330088, 18.472326], [4.562681, 0.226288, 19.148188], [6.136874, -1.875329, 19.880132], [4.56657, 6.121871, 0.301409], [6.168199, 3.98715, 1.040663], [4.58028, 1.904175, 1.736618], [6.159826, -0.246295, 2.424094], [4.573281, 4.687248, 2.984408], [6.174115, 2.657981, 3.928526], [4.589368, 0.489044, 4.412131], [4.420948, -1.144076, 14.994414], [4.607945, 3.192752, 13.798843], [3.016773, 0.964341, 13.989692], [4.809322, -1.270993, 12.580516], [3.113894, 3.571256, 11.798122], [4.675937, 1.439499, 11.288382], [3.135245, -0.589116, 10.568188], [4.671669, 4.255189, 9.800708], [3.099021, 2.190577, 9.084691], [4.665187, 0.073084, 8.499602], [3.098511, 5.004327, 7.714818], [4.621271, 2.889537, 6.828313], [3.067744, 0.629979, 6.469566], [5.520597, 5.099808, 5.277829], [9.246316, 3.731108, 15.771188], [7.689645, 1.579551, 16.335636], [9.242992, -0.463965, 17.048975], [7.688063, 4.431965, 17.808569], [9.271423, 2.323282, 18.471545], [7.706731, 0.226781, 19.167604], [9.285005, -1.875455, 19.878505], [7.717374, 6.095491, 0.366727], [9.27514, 3.984099, 1.043935], [7.726134, 1.920637, 1.755114], [9.318031, -0.244772, 2.425118], [7.743882, 4.685567, 3.319641], [9.330014, 2.648798, 3.927897], [7.751933, 0.522976, 4.376705], [7.57427, -1.15939, 15.038018], [7.759757, 3.142905, 13.802739], [6.191983, 0.946171, 14.020528], [7.956092, -1.277092, 12.580477], [6.271263, 3.587069, 11.810999], [7.828942, 1.463098, 11.273358], [6.289819, -0.570127, 10.595533], [7.834928, 4.276537, 9.779956], [6.24882, 2.208032, 9.098207], [7.814218, 0.100616, 8.51017], [6.188995, 4.990886, 7.87334], [7.797449, 2.911816, 6.748589], [6.216618, 0.760757, 6.47464], [10.037608, 5.043935, 5.273816], [7.793344, -1.359161, 6.063981]]}}, {"cell": "Σ5(210) tilt boundary with one Ga", "site": "in place of one Mo, 0.2 Å from site 3, 12 neighbours at 2.57–3.33 Å and the next at 3.85", "energy_from_the_grain_eV": -0.605, "k_mesh": [4, 5, 2], "energy_eV": -416082.7928917688, "stress_GPa": [[2.0652, 0.0428, 0.3672], [0.0428, 3.1049, 0.5802], [0.3672, 0.5802, -0.1504]], "total_site_moment_bohr_magnetons": 0.0, "start_made_by": "relaxation in the learned potential PET-OMat", "start_angstrom": {"symbols": ["Mo", "Mo", "Mo", "Mo", "Mo", "Mo", "Mo", "Mo", "Mo", "Mo", "Mo", "Mo", "Mo", "Mo", "Mo", "Mo", "Mo", "Mo", "Mo", "Mo", "Mo", "Mo", "Mo", "Mo", "Mo", "Mo", "Mo", "Mo", "Mo", "Mo", "Mo", "Mo", "Mo", "Mo", "Mo", "Mo", "Mo", "Mo", "Mo", "Mo", "Mo", "Mo", "Mo", "Mo", "Mo", "Mo", "Mo", "Mo", "Mo", "Mo", "Mo", "Mo", "Mo", "Mo", "Mo", "Ga", "Mo", "Mo", "Mo", "Mo", "Mo", "Mo", "Mo", "Mo", "Mo", "Mo", "Mo", "Mo", "Mo", "Mo", "Mo", "Mo", "Mo", "Mo", "Mo", "Mo", "Mo", "Mo", "Mo", "Mo", "Mo", "Mo", "Mo", "Mo"], "cell": [[9.4533, 0.0, 0.0], [0.0, 7.046074, 0.0], [0.0, -3.053299, 20.233088]], "positions": [[2.977025, 3.599979, 15.810255], [1.418725, 1.44662, 16.312421], [2.952836, -0.588221, 17.076327], [1.397166, 4.319316, 17.81937], [2.982475, 2.193014, 18.496019], [1.407724, 0.101581, 19.179711], [2.977913, -1.995915, 19.906347], [1.402609, 5.978292, 0.365378], [2.980746, 3.872049, 1.081713], [1.408, 1.785177, 1.778539], [2.976201, -0.340561, 2.447671], [1.385301, 4.571776, 3.18803], [3.005162, 2.527736, 3.955843], [1.405503, 0.393717, 4.469216], [1.296039, -1.219108, 15.012923], [1.487931, 3.262581, 13.788848], [9.373067, 1.011886, 13.585492], [1.628948, -1.128732, 12.576403], [9.442683, 3.756677, 11.782468], [1.549454, 1.626948, 11.230986], [9.451038, -0.431296, 10.54781], [1.57111, 4.422486, 9.718627], [9.426087, 2.363169, 9.037724], [1.558692, 0.230721, 8.486462], [0.037799, 5.117962, 7.686968], [1.491231, 2.990986, 6.686996], [9.360297, 0.741361, 6.482966], [2.832442, 5.216835, 5.240553], [6.126997, 3.599494, 15.807992], [4.570344, 1.446756, 16.319193], [6.104225, -0.590927, 17.081114], [4.548616, 4.321513, 17.821666], [6.132377, 2.194503, 18.494402], [4.559958, 0.102759, 19.193204], [6.127815, -2.003384, 19.922785], [4.55278, 5.975113, 0.365855], [6.133637, 3.879255, 1.083261], [4.560012, 1.783736, 1.784853], [6.127435, -0.351163, 2.47367], [4.528326, 4.563726, 3.191083], [6.150413, 2.547804, 3.953011], [4.558297, 0.361137, 4.463355], [4.448351, -1.215956, 15.016596], [4.634942, 3.262045, 13.793611], [3.070432, 1.011238, 13.58462], [4.776604, -1.129326, 12.578614], [3.132213, 3.757114, 11.781905], [4.700372, 1.630656, 11.233012], [3.14892, -0.430758, 10.549799], [4.726035, 4.431275, 9.727909], [3.124979, 2.362935, 9.037048], [4.709689, 0.240722, 8.493578], [3.202271, 5.117855, 7.695047], [4.646172, 2.977167, 6.694645], [3.071723, 0.737018, 6.482139], [6.050176, 5.1384, 5.273751], [9.277693, 3.600745, 15.809367], [7.720731, 1.447161, 16.318393], [9.255551, -0.587897, 17.074276], [7.69885, 4.321952, 17.820424], [9.282905, 2.193216, 18.495132], [7.708432, 0.102883, 19.191628], [9.278327, -1.995419, 19.904985], [7.704638, 5.97584, 0.362982], [9.288467, 3.872327, 1.080498], [7.708471, 1.783491, 1.782162], [9.279162, -0.339092, 2.444947], [7.696046, 4.563128, 3.17975], [9.298259, 2.527567, 3.953102], [7.708575, 0.366631, 4.461799], [7.590449, -1.215385, 15.014803], [7.791264, 3.262479, 13.793283], [6.221419, 1.018287, 13.602356], [7.937848, -1.128847, 12.576873], [6.28764, 3.758025, 11.785957], [7.852765, 1.63071, 11.2327], [6.300405, -0.425254, 10.56857], [7.870267, 4.430277, 9.726799], [6.275984, 2.356987, 9.040037], [7.859753, 0.238049, 8.49315], [6.339876, 5.15796, 7.809246], [7.795566, 2.97825, 6.696936], [6.213221, 0.712794, 6.458786], [9.230278, 5.219834, 5.228978]]}, "relaxed_by_dft_angstrom": {"symbols": ["Mo", "Mo", "Mo", "Mo", "Mo", "Mo", "Mo", "Mo", "Mo", "Mo", "Mo", "Mo", "Mo", "Mo", "Mo", "Mo", "Mo", "Mo", "Mo", "Mo", "Mo", "Mo", "Mo", "Mo", "Mo", "Mo", "Mo", "Mo", "Mo", "Mo", "Mo", "Mo", "Mo", "Mo", "Mo", "Mo", "Mo", "Mo", "Mo", "Mo", "Mo", "Mo", "Mo", "Mo", "Mo", "Mo", "Mo", "Mo", "Mo", "Mo", "Mo", "Mo", "Mo", "Mo", "Mo", "Ga", "Mo", "Mo", "Mo", "Mo", "Mo", "Mo", "Mo", "Mo", "Mo", "Mo", "Mo", "Mo", "Mo", "Mo", "Mo", "Mo", "Mo", "Mo", "Mo", "Mo", "Mo", "Mo", "Mo", "Mo", "Mo", "Mo", "Mo", "Mo"], "cell": [[9.4533, 0.0, 0.0], [0.0, 7.046074, 0.0], [0.0, -3.053299, 20.233088]], "positions": [[2.960362, 3.600193, 15.811633], [1.400796, 1.445228, 16.306443], [2.921906, -0.590612, 17.07883], [1.372283, 4.316212, 17.817852], [2.962776, 2.188984, 18.496645], [1.390812, 0.09819, 19.181022], [2.957369, -2.004855, 19.906993], [1.385992, 5.974883, 0.361436], [2.962439, 3.863399, 1.07919], [1.394388, 1.776662, 1.780187], [2.960386, -0.348559, 2.456445], [1.382943, 4.564031, 3.190042], [2.987412, 2.520343, 3.966221], [1.394625, 0.377871, 4.467201], [1.241622, -1.21945, 15.013174], [1.495151, 3.258892, 13.786729], [9.384529, 1.013039, 13.590891], [1.689972, -1.126782, 12.583843], [9.469298, 3.761093, 11.778822], [1.577821, 1.627795, 11.236949], [9.485359, -0.430067, 10.548752], [1.598325, 4.429423, 9.731456], [9.451537, 2.364882, 9.037408], [1.575767, 0.235993, 8.491445], [0.089769, 5.120822, 7.679383], [1.515962, 2.993729, 6.724942], [9.364082, 0.745165, 6.490444], [2.801751, 5.225613, 5.268045], [6.109959, 3.600391, 15.807295], [4.549581, 1.445298, 16.317307], [6.072578, -0.591084, 17.072746], [4.52282, 4.317124, 17.822923], [6.109601, 2.191306, 18.490591], [4.540121, 0.096197, 19.193927], [6.108351, -2.006588, 19.919517], [4.533249, 5.970117, 0.369616], [6.11404, 3.868485, 1.072216], [4.545598, 1.77418, 1.794404], [6.116923, -0.36938, 2.481502], [4.521294, 4.545643, 3.202115], [6.131569, 2.542563, 3.936415], [4.561283, 0.323935, 4.477443], [4.37997, -1.220206, 15.015132], [4.645336, 3.2532, 13.794685], [3.083313, 1.017147, 13.586466], [4.837814, -1.123946, 12.588289], [3.163443, 3.764349, 11.779781], [4.729724, 1.631222, 11.233916], [3.182572, -0.423697, 10.554205], [4.762078, 4.436689, 9.722187], [3.152521, 2.36345, 9.040825], [4.731798, 0.238438, 8.488627], [3.197755, 5.132587, 7.717652], [4.678811, 3.010777, 6.697719], [3.076095, 0.770473, 6.47866], [6.132116, 5.160321, 5.221897], [9.260749, 3.602675, 15.806161], [7.701659, 1.445433, 16.312774], [9.223822, -0.588523, 17.070306], [7.673378, 4.319158, 17.816911], [9.261047, 2.189464, 18.491669], [7.687847, 0.098716, 19.184881], [9.260375, -1.999618, 19.898427], [7.685388, 5.974862, 0.354648], [9.27042, 3.86582, 1.074319], [7.690108, 1.774483, 1.774673], [9.27463, -0.340361, 2.435587], [7.694869, 4.546798, 3.137791], [9.287391, 2.510241, 3.953827], [7.715342, 0.345425, 4.458401], [7.539833, -1.219655, 15.010228], [7.795192, 3.253469, 13.793009], [6.231245, 1.017418, 13.627589], [7.997123, -1.127753, 12.57873], [6.313956, 3.757214, 11.783342], [7.883943, 1.626054, 11.235066], [6.336356, -0.421537, 10.579075], [7.896038, 4.429078, 9.719705], [6.300583, 2.369444, 9.044005], [7.864742, 0.226319, 8.495527], [6.342094, 5.193748, 7.781778], [7.819396, 3.003304, 6.735232], [6.206688, 0.820205, 6.451976], [9.201192, 5.201455, 5.211589]]}}, {"cell": "Σ5(210) tilt boundary with one Ga", "site": "in place of one Mo, 0.1 Å from site 7, 14 neighbours at 2.69–3.32 Å and the next at 4.16", "energy_from_the_grain_eV": -0.488, "k_mesh": [4, 5, 2], "energy_eV": -416082.6752570373, "stress_GPa": [[2.5013, 0.1483, 0.0607], [0.1483, 2.6693, 0.178], [0.0607, 0.178, -0.2926]], "total_site_moment_bohr_magnetons": 0.0, "start_made_by": "relaxation in the learned potential PET-OMat", "start_angstrom": {"symbols": ["Mo", "Mo", "Mo", "Mo", "Mo", "Mo", "Mo", "Mo", "Mo", "Mo", "Mo", "Mo", "Ga", "Mo", "Mo", "Mo", "Mo", "Mo", "Mo", "Mo", "Mo", "Mo", "Mo", "Mo", "Mo", "Mo", "Mo", "Mo", "Mo", "Mo", "Mo", "Mo", "Mo", "Mo", "Mo", "Mo", "Mo", "Mo", "Mo", "Mo", "Mo", "Mo", "Mo", "Mo", "Mo", "Mo", "Mo", "Mo", "Mo", "Mo", "Mo", "Mo", "Mo", "Mo", "Mo", "Mo", "Mo", "Mo", "Mo", "Mo", "Mo", "Mo", "Mo", "Mo", "Mo", "Mo", "Mo", "Mo", "Mo", "Mo", "Mo", "Mo", "Mo", "Mo", "Mo", "Mo", "Mo", "Mo", "Mo", "Mo", "Mo", "Mo", "Mo", "Mo"], "cell": [[9.4533, 0.0, 0.0], [0.0, 7.046074, 0.0], [0.0, -3.053299, 20.233088]], "positions": [[2.957287, 3.587522, 15.815451], [1.398176, 1.434995, 16.313492], [2.918024, -0.602949, 17.075903], [1.370664, 4.310146, 17.823269], [2.954974, 2.172655, 18.503596], [1.379347, 0.086544, 19.186233], [2.949041, -2.012919, 19.909791], [1.371147, 5.958097, 0.357861], [2.955821, 3.851919, 1.092465], [1.383344, 1.760648, 1.785911], [2.947069, -0.362274, 2.436997], [1.339378, 4.554174, 3.179809], [2.979938, 2.56739, 4.171934], [1.387819, 0.331579, 4.465812], [1.226456, -1.213516, 15.006993], [1.501528, 3.278213, 13.791328], [9.394763, 1.031171, 13.580874], [1.704597, -1.109115, 12.579369], [9.480493, 3.77745, 11.776758], [1.592903, 1.646967, 11.230928], [9.504365, -0.409692, 10.54899], [1.628299, 4.450731, 9.725615], [9.471847, 2.385969, 9.033312], [1.604663, 0.255728, 8.489092], [0.12058, 5.149151, 7.701786], [1.510001, 3.035779, 6.758645], [9.387183, 0.746793, 6.470399], [2.821163, 5.190441, 5.219209], [6.109447, 3.591106, 15.812443], [4.551025, 1.434651, 16.313454], [6.069628, -0.605764, 17.081836], [4.518736, 4.310052, 17.82321], [6.106357, 2.180001, 18.491293], [4.533709, 0.086349, 19.186039], [6.09749, -2.016473, 19.916631], [4.528156, 5.95752, 0.358446], [6.106425, 3.855874, 1.075395], [4.530611, 1.760251, 1.785086], [6.100317, -0.374267, 2.453599], [4.508214, 4.552822, 3.180863], [6.110791, 2.498831, 3.919304], [4.540046, 0.329802, 4.466164], [4.378588, -1.214253, 15.005832], [4.651985, 3.277183, 13.790925], [3.092714, 1.029895, 13.585003], [4.857417, -1.109514, 12.577791], [3.178404, 3.779383, 11.780416], [4.745903, 1.646957, 11.229694], [3.202596, -0.411487, 10.549501], [4.774786, 4.450725, 9.721317], [3.169194, 2.386733, 9.049539], [4.748147, 0.255101, 8.488336], [3.275106, 5.151842, 7.690496], [4.676078, 3.025535, 6.753392], [3.071369, 0.759237, 6.458539], [5.976384, 5.18429, 5.244403], [9.258471, 3.591195, 15.812609], [7.701455, 1.433093, 16.311991], [9.219765, -0.605738, 17.082215], [7.671306, 4.305668, 17.816521], [9.256917, 2.180001, 18.491517], [7.683285, 0.087187, 19.191936], [9.253908, -2.016569, 19.917168], [7.676467, 5.957379, 0.37005], [9.259039, 3.856104, 1.076192], [7.683188, 1.768758, 1.782422], [9.247746, -0.374803, 2.455835], [7.651379, 4.541943, 3.203423], [9.292655, 2.502033, 3.922717], [7.688362, 0.355857, 4.477216], [7.528398, -1.210782, 15.003543], [7.802963, 3.278783, 13.790276], [6.24363, 1.030334, 13.579949], [8.007113, -1.111373, 12.577123], [6.328715, 3.777383, 11.776784], [7.895585, 1.645899, 11.23151], [6.354206, -0.410698, 10.546797], [7.927069, 4.447145, 9.722288], [6.319718, 2.386587, 9.033767], [7.903349, 0.259439, 8.485622], [6.430282, 5.147542, 7.689358], [7.816457, 2.986443, 6.66086], [6.212744, 0.752136, 6.472132], [9.116531, 5.187508, 5.255202]]}, "relaxed_by_dft_angstrom": {"symbols": ["Mo", "Mo", "Mo", "Mo", "Mo", "Mo", "Mo", "Mo", "Mo", "Mo", "Mo", "Mo", "Ga", "Mo", "Mo", "Mo", "Mo", "Mo", "Mo", "Mo", "Mo", "Mo", "Mo", "Mo", "Mo", "Mo", "Mo", "Mo", "Mo", "Mo", "Mo", "Mo", "Mo", "Mo", "Mo", "Mo", "Mo", "Mo", "Mo", "Mo", "Mo", "Mo", "Mo", "Mo", "Mo", "Mo", "Mo", "Mo", "Mo", "Mo", "Mo", "Mo", "Mo", "Mo", "Mo", "Mo", "Mo", "Mo", "Mo", "Mo", "Mo", "Mo", "Mo", "Mo", "Mo", "Mo", "Mo", "Mo", "Mo", "Mo", "Mo", "Mo", "Mo", "Mo", "Mo", "Mo", "Mo", "Mo", "Mo", "Mo", "Mo", "Mo", "Mo", "Mo"], "cell": [[9.4533, 0.0, 0.0], [0.0, 7.046074, 0.0], [0.0, -3.053299, 20.233088]], "positions": [[2.9537, 3.519086, 15.84863], [1.392161, 1.366295, 16.301303], [2.877957, -0.678447, 17.087498], [1.345108, 4.238067, 17.840292], [2.929053, 2.089276, 18.511653], [1.35165, 0.007459, 19.187204], [2.915811, -2.098952, 19.910953], [1.342724, 5.870388, 0.366347], [2.920379, 3.754632, 1.113429], [1.344547, 1.662966, 1.780377], [2.921943, -0.440572, 2.443928], [1.319248, 4.469796, 3.182194], [2.936243, 2.45537, 4.07569], [1.378328, 0.236728, 4.488714], [1.153941, -1.25403, 14.988796], [1.554501, 3.324242, 13.805585], [9.416107, 1.104869, 13.551738], [1.728885, -1.001592, 12.582325], [9.523832, 3.89764, 11.794001], [1.642163, 1.765105, 11.229366], [9.546778, -0.286622, 10.553241], [1.682339, 4.570361, 9.74657], [9.50995, 2.510453, 9.022365], [1.647986, 0.369035, 8.497576], [0.164875, 5.278185, 7.728816], [1.529903, 3.156416, 6.805312], [9.393581, 0.831637, 6.458779], [2.831572, 5.128345, 5.201379], [6.107845, 3.525556, 15.84529], [4.547601, 1.360339, 16.299253], [6.028271, -0.683834, 17.101892], [4.49312, 4.236758, 17.840018], [6.081095, 2.09514, 18.500254], [4.504783, 0.006299, 19.189795], [6.062957, -2.104754, 19.921537], [4.501608, 5.868962, 0.367799], [6.074615, 3.770258, 1.082515], [4.504439, 1.665206, 1.785794], [6.076328, -0.45416, 2.470601], [4.491602, 4.466262, 3.185747], [6.07481, 2.40403, 3.92953], [4.504381, 0.223906, 4.491022], [4.311699, -1.264209, 14.98144], [4.707734, 3.321771, 13.804748], [3.115074, 1.093047, 13.558672], [4.884829, -1.004954, 12.570696], [3.222605, 3.900755, 11.803961], [4.795248, 1.768432, 11.22698], [3.240146, -0.298204, 10.55255], [4.824225, 4.566621, 9.720705], [3.205317, 2.513201, 9.055687], [4.778346, 0.371312, 8.509355], [3.330677, 5.290578, 7.69256], [4.704808, 3.134426, 6.801589], [3.058039, 0.892887, 6.45281], [5.978224, 5.131484, 5.255308], [9.25358, 3.52404, 15.848409], [7.698417, 1.356512, 16.290929], [9.184156, -0.683435, 17.103685], [7.645299, 4.233285, 17.835481], [9.23069, 2.096372, 18.504576], [7.653897, 0.008093, 19.195606], [9.220559, -2.102389, 19.922736], [7.647406, 5.87138, 0.382452], [9.218798, 3.77174, 1.086779], [7.646878, 1.673415, 1.786377], [9.213399, -0.452518, 2.468713], [7.635008, 4.446938, 3.220435], [9.256962, 2.418705, 3.931446], [7.666135, 0.239333, 4.509183], [7.469336, -1.233267, 14.984164], [7.848255, 3.341779, 13.809457], [6.270566, 1.104275, 13.528159], [8.030425, -1.000692, 12.575405], [6.37025, 3.899363, 11.78924], [7.941788, 1.775061, 11.228743], [6.392479, -0.2917, 10.539627], [7.980302, 4.570332, 9.729724], [6.357339, 2.510664, 9.014628], [7.940791, 0.401747, 8.490537], [6.514666, 5.273779, 7.676718], [7.812, 3.023536, 6.261172], [6.192532, 0.807228, 6.479043], [9.123596, 5.147604, 5.262196]]}}], "run_times": ["r²SCAN equation of state in the DFT code (1 atoms): 13 s on 16 vCPUs (Intel Xeon).", "vibrations with the learned potential PET-OMat (128 atoms): 84 s on 16 vCPUs (AMD EPYC).", "search for sites, and vibrations, with the learned potential PET-OMat, 4 runs (84 to 128 atoms): 147 to 253 s each on 16 vCPUs (AMD EPYC).", "r²SCAN relaxation, 11 runs (84 to 128 atoms): 46 to 1,342 s each on 16 vCPUs (AMD EPYC, Intel Xeon).", "search for the boundary's structure with the learned potential PET-OMat, 3 runs (84 to 108 atoms): 34 to 50 s each on 16 vCPUs (AMD EPYC).", "r²SCAN relaxation, 4 runs (96 atoms): 144 to 685 s each on 60 vCPUs (AMD EPYC)."]}